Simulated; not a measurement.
{"material": "Na in Ir at 700 K", "family": "solutes at the grain boundaries of liners, plugs and other chip metals", "design": {"metal": "Ir", "solute": "Na", "kelvin": 700}, "subject": "A solute's segregation to high-angle grain boundaries of a metal", "method": "The DFT code: r²SCAN with PAW at 420 eV and Gaussian smearing of 0.2 eV, extrapolated to none, with spin where the host is Co, and a starting spin on solutes that may keep one. One solute lies in a crystal of 96 to 128 atoms, or at one of three high-angle boundaries in a periodic bicrystal of 80 to 112. The learned potential PET-OMat (or PET-MAD, for Ti, and for O and F in Co, Mo and W) picks up to four sites at each, and DFT relaxes them. The boundaries' widths, the harmonic vibrations and the thermal expansion come from such a potential. White and Coghlan's isotherm combines the sites. Each energy is corrected, from DFT's stress, for the strain that the cell would release if the grain could swell or the boundary widen. The boundary's stiffness is the potential's.", "check_against_measurements": {"summary": "No usable free energy of one solute was found measured in any of these metals, so the checks are on others. On fourteen pairs in Cu, Ni, Al, Pt and Nb, the change between two solutes was 0.28 eV off, against 0.46 for predicting no change, and on ten in Fe it was 0.55 against 0.35, mostly since P and S were 1.1 and 0.7 eV too strong, with nearly every large change in the right direction. The measured values were about 0.6 of ours, so the error grows with the strength. Four pairs in hcp metals were checked, which is too few for a verdict. Ca and Y in Mg (−0.37 and −0.25 eV) were near the −0.32 and −0.27 that we derived from single boundaries' profiles (Mouhib 2024, whose own value from the peak is about −0.16, and Robson 2016). Co and Cr in Zr were too strong by 1.2 and 0.5 eV, against tracer diffusion's −0.07 and 0 (Corvalán Moya 2007), and the cause is unchecked. In an as-grown Ru film, which needn't be at equilibrium, one impurity that segregates in our calculation wasn't enriched at the boundaries (Wang and co-workers). Nothing checks the deepest site or the added volume, and the clean boundaries' energies, which the reports print, failed a check against hot metals, by threefold in W and Mo.", "properties": {"free energy of segregation to the boundaries": {"bar": "unchecked", "least_change_taken_as_resolved": "0.7 eV"}}, "failed": {"a clean boundary's energy": "an error in a change of 0.60 in the logarithm, against a bar of 0.30 and 0.50 for predicting no change"}}, "limits": "Three ordered boundaries stand for a polycrystal's. The sites fill independently, so solutes neither attract nor repel one another, beyond their own images 5 to 10 Å away. Whether the solute would dissolve or precipitate isn't tested. A site is set aside if the boundary rebuilds around it and stays so without the solute. In the small cell one grain can slide about 1 Å towards a solute. Such sites are kept, and their number is rough. A solute with no preference comes out near −0.05 eV, since the sites that are counted can make several monolayers. The boundaries in Ti, hcp Co and Au include twins or other boundaries of low energy, since some that are more general rebuild in the potential. r²SCAN in the DFT code gives hcp Co a fault of −75 mJ/m², against a measured 27 (Korner 1983), and magnetises Pd, which is held nonmagnetic here. The causes are unchecked. A solute with spin starts from one state in each cell, and no lower one is sought. In test cells of non-magnetic metals, of which only Cu's had a grain boundary, other starts lowered none by more than 0.13 eV, except Co in Au (0.7 eV). At the twist boundaries of Ti and hcp Co, the k-mesh lacks some of the cell's symmetry along its long axis, which the DFT code may warn of. The effect wasn't measured.", "values": [{"property": "volume that one dissolved atom adds", "value": 1.07, "unit": "Å³"}, {"property": "free energy of segregation to the boundaries", "value": -0.777, "unit": "eV"}, {"property": "segregation energy at the deepest site that was calculated", "value": -1.098, "unit": "eV"}], "free_energy_of_segregation_eV_by_kelvin": {"400": -0.794, "500": -0.789, "600": -0.783, "700": -0.777, "800": -0.77, "900": -0.763}, "report": "Ir is fcc here, with a = 3.844 Å and a bulk modulus of 377 GPa.\nIn the grain, Na (in place of one Ir, 12 neighbours at 2.74 Å and the next at 3.82) changes the volume by +1.07 Å³, or +8% of one Ir atom's. The learned potential PET-OMat relaxed that cell, and r²SCAN relaxed it further.\nThe energy to move one Na from the grain to each site, without vibrations, so that a negative one attracts it. The learned potential PET-OMat picked and first relaxed these sites, and r²SCAN in the DFT code relaxed them further wherever its forces asked for that. A site's number names a place in that clean boundary, and is the same for every solute in this metal. Its count can take in other sites that are nearly alike.\n  Σ5(210) tilt, clean 1.67 J/m² at 0 K:\n    -1.10 eV, counted as 6.1 sites/nm² (in place of one Ir, 0.0 Å from site 3, 12 neighbours at 2.87–2.92 Å and the next at 3.84)\n    -0.81 eV, counted as 12.1 sites/nm² (in place of one Ir, 0.5 Å from site 4, 15 neighbours at 2.69–3.54 Å and the next at 3.86)\n  Σ9(221) tilt, clean 1.33 J/m² at 0 K:\n    -0.40 eV, counted as 9.0 sites/nm² (in place of one Ir, 0.3 Å from site 2, with like sites only 2.72 Å apart, 11 neighbours at 2.52–3.03 Å and the next at 3.51)\n    -0.22 eV, counted as 9.0 sites/nm² (in place of one Ir, 0.1 Å from site 6, with like sites only 2.70 Å apart, 12 neighbours at 2.72–2.80 Å and the next at 3.74)\n    -0.19 eV, counted as 9.0 sites/nm² (in place of one Ir, 0.3 Å from site 4, with like sites only 2.72 Å apart, 11 neighbours at 2.67–2.96 Å and the next at 3.58)\n  Σ5(100) twist, clean 1.35 J/m² at 0 K:\n    -0.83 eV, counted as 5.4 sites/nm² (in place of one Ir, 0.0 Å from site 2, 12 neighbours at 2.80–2.86 Å and the next at 3.82)\n    Sites set aside, since the metal stayed rebuilt in the potential once the solute was gone: 1.\nTo the three boundaries together, at 700 K and a quarter of a monolayer, the free energy of segregation is -0.78 eV. It would be -0.79 without the vibrations and thermal expansion, which are the learned potential's, on the structures that it relaxed.", "cells": [{"cell": "clean grain", "k_mesh": [6, 6, 6], "energy_eV": -1290461.7079003535, "stress_GPa": [[-0.1337, -0.0, -0.0], [-0.0, -0.1337, 0.0], [-0.0, 0.0, -0.1337]], "total_site_moment_bohr_magnetons": 0.0, "start_made_by": "the ideal lattice", "start_angstrom": {"symbols": ["Ir", "Ir", "Ir", "Ir", "Ir", "Ir", "Ir", "Ir", "Ir", "Ir", "Ir", "Ir", "Ir", "Ir", "Ir", "Ir", "Ir", "Ir", "Ir", "Ir", "Ir", "Ir", "Ir", "Ir", "Ir", "Ir", "Ir", "Ir", "Ir", "Ir", "Ir", "Ir", "Ir", "Ir", "Ir", "Ir", "Ir", "Ir", "Ir", "Ir", "Ir", "Ir", "Ir", "Ir", "Ir", "Ir", "Ir", "Ir", "Ir", "Ir", "Ir", "Ir", "Ir", "Ir", "Ir", "Ir", "Ir", "Ir", "Ir", "Ir", "Ir", "Ir", "Ir", "Ir", "Ir", "Ir", "Ir", "Ir", "Ir", "Ir", "Ir", "Ir", "Ir", "Ir", "Ir", "Ir", "Ir", "Ir", "Ir", "Ir", "Ir", "Ir", "Ir", "Ir", "Ir", "Ir", "Ir", "Ir", "Ir", "Ir", "Ir", "Ir", "Ir", "Ir", "Ir", "Ir", "Ir", "Ir", "Ir", "Ir", "Ir", "Ir", "Ir", "Ir", "Ir", "Ir", "Ir", "Ir"], "cell": [[11.5329, 0.0, 0.0], [0.0, 11.5329, 0.0], [0.0, 0.0, 11.5329]], "positions": [[0.0, 0.0, 0.0], [0.0, 1.92215, 1.92215], [1.92215, 0.0, 1.92215], [1.92215, 1.92215, 0.0], [0.0, 0.0, 3.8443], [0.0, 1.92215, 5.76645], [1.92215, 0.0, 5.76645], [1.92215, 1.92215, 3.8443], [0.0, 0.0, 7.6886], [0.0, 1.92215, 9.61075], [1.92215, 0.0, 9.61075], [1.92215, 1.92215, 7.6886], [0.0, 3.8443, 0.0], [0.0, 5.76645, 1.92215], [1.92215, 3.8443, 1.92215], [1.92215, 5.76645, 0.0], [0.0, 3.8443, 3.8443], [0.0, 5.76645, 5.76645], [1.92215, 3.8443, 5.76645], [1.92215, 5.76645, 3.8443], [0.0, 3.8443, 7.6886], [0.0, 5.76645, 9.61075], [1.92215, 3.8443, 9.61075], [1.92215, 5.76645, 7.6886], [0.0, 7.6886, 0.0], [0.0, 9.61075, 1.92215], [1.92215, 7.6886, 1.92215], [1.92215, 9.61075, 0.0], [0.0, 7.6886, 3.8443], [0.0, 9.61075, 5.76645], [1.92215, 7.6886, 5.76645], [1.92215, 9.61075, 3.8443], [0.0, 7.6886, 7.6886], [0.0, 9.61075, 9.61075], [1.92215, 7.6886, 9.61075], [1.92215, 9.61075, 7.6886], [3.8443, 0.0, 0.0], [3.8443, 1.92215, 1.92215], [5.76645, 0.0, 1.92215], [5.76645, 1.92215, 0.0], [3.8443, 0.0, 3.8443], [3.8443, 1.92215, 5.76645], [5.76645, 0.0, 5.76645], [5.76645, 1.92215, 3.8443], [3.8443, 0.0, 7.6886], [3.8443, 1.92215, 9.61075], [5.76645, 0.0, 9.61075], [5.76645, 1.92215, 7.6886], [3.8443, 3.8443, 0.0], [3.8443, 5.76645, 1.92215], [5.76645, 3.8443, 1.92215], [5.76645, 5.76645, 0.0], [3.8443, 3.8443, 3.8443], [3.8443, 5.76645, 5.76645], [5.76645, 3.8443, 5.76645], [5.76645, 5.76645, 3.8443], [3.8443, 3.8443, 7.6886], [3.8443, 5.76645, 9.61075], [5.76645, 3.8443, 9.61075], [5.76645, 5.76645, 7.6886], [3.8443, 7.6886, 0.0], [3.8443, 9.61075, 1.92215], [5.76645, 7.6886, 1.92215], [5.76645, 9.61075, 0.0], [3.8443, 7.6886, 3.8443], [3.8443, 9.61075, 5.76645], [5.76645, 7.6886, 5.76645], [5.76645, 9.61075, 3.8443], [3.8443, 7.6886, 7.6886], [3.8443, 9.61075, 9.61075], [5.76645, 7.6886, 9.61075], [5.76645, 9.61075, 7.6886], [7.6886, 0.0, 0.0], [7.6886, 1.92215, 1.92215], [9.61075, 0.0, 1.92215], [9.61075, 1.92215, 0.0], [7.6886, 0.0, 3.8443], [7.6886, 1.92215, 5.76645], [9.61075, 0.0, 5.76645], [9.61075, 1.92215, 3.8443], [7.6886, 0.0, 7.6886], [7.6886, 1.92215, 9.61075], [9.61075, 0.0, 9.61075], [9.61075, 1.92215, 7.6886], [7.6886, 3.8443, 0.0], [7.6886, 5.76645, 1.92215], [9.61075, 3.8443, 1.92215], [9.61075, 5.76645, 0.0], [7.6886, 3.8443, 3.8443], [7.6886, 5.76645, 5.76645], [9.61075, 3.8443, 5.76645], [9.61075, 5.76645, 3.8443], [7.6886, 3.8443, 7.6886], [7.6886, 5.76645, 9.61075], [9.61075, 3.8443, 9.61075], [9.61075, 5.76645, 7.6886], [7.6886, 7.6886, 0.0], [7.6886, 9.61075, 1.92215], [9.61075, 7.6886, 1.92215], [9.61075, 9.61075, 0.0], [7.6886, 7.6886, 3.8443], [7.6886, 9.61075, 5.76645], [9.61075, 7.6886, 5.76645], [9.61075, 9.61075, 3.8443], [7.6886, 7.6886, 7.6886], [7.6886, 9.61075, 9.61075], [9.61075, 7.6886, 9.61075], [9.61075, 9.61075, 7.6886]]}, "relaxed_by_dft_angstrom": {"symbols": ["Ir", "Ir", "Ir", "Ir", "Ir", "Ir", "Ir", "Ir", "Ir", "Ir", "Ir", "Ir", "Ir", "Ir", "Ir", "Ir", "Ir", "Ir", "Ir", "Ir", "Ir", "Ir", "Ir", "Ir", "Ir", "Ir", "Ir", "Ir", "Ir", "Ir", "Ir", "Ir", "Ir", "Ir", "Ir", "Ir", "Ir", "Ir", "Ir", "Ir", "Ir", "Ir", "Ir", "Ir", "Ir", "Ir", "Ir", "Ir", "Ir", "Ir", "Ir", "Ir", "Ir", "Ir", "Ir", "Ir", "Ir", "Ir", "Ir", "Ir", "Ir", "Ir", "Ir", "Ir", "Ir", "Ir", "Ir", "Ir", "Ir", "Ir", "Ir", "Ir", "Ir", "Ir", "Ir", "Ir", "Ir", "Ir", "Ir", "Ir", "Ir", "Ir", "Ir", "Ir", "Ir", "Ir", "Ir", "Ir", "Ir", "Ir", "Ir", "Ir", "Ir", "Ir", "Ir", "Ir", "Ir", "Ir", "Ir", "Ir", "Ir", "Ir", "Ir", "Ir", "Ir", "Ir", "Ir", "Ir"], "cell": [[11.5329, 0.0, 0.0], [0.0, 11.5329, 0.0], [0.0, 0.0, 11.5329]], "positions": [[-0.0, -0.0, -0.0], [-0.0, 1.92215, 1.92215], [1.92215, -0.0, 1.92215], [1.92215, 1.92215, -0.0], [-0.0, -0.0, 3.8443], [-0.0, 1.92215, 5.76645], [1.92215, -0.0, 5.76645], [1.92215, 1.92215, 3.8443], [-0.0, -0.0, 7.6886], [-0.0, 1.92215, 9.61075], [1.92215, -0.0, 9.61075], [1.92215, 1.92215, 7.6886], [-0.0, 3.8443, -0.0], [-0.0, 5.76645, 1.92215], [1.92215, 3.8443, 1.92215], [1.92215, 5.76645, -0.0], [-0.0, 3.8443, 3.8443], [-0.0, 5.76645, 5.76645], [1.92215, 3.8443, 5.76645], [1.92215, 5.76645, 3.8443], [-0.0, 3.8443, 7.6886], [-0.0, 5.76645, 9.61075], [1.92215, 3.8443, 9.61075], [1.92215, 5.76645, 7.6886], [-0.0, 7.6886, -0.0], [-0.0, 9.61075, 1.92215], [1.92215, 7.6886, 1.92215], [1.92215, 9.61075, -0.0], [-0.0, 7.6886, 3.8443], [-0.0, 9.61075, 5.76645], [1.92215, 7.6886, 5.76645], [1.92215, 9.61075, 3.8443], [-0.0, 7.6886, 7.6886], [-0.0, 9.61075, 9.61075], [1.92215, 7.6886, 9.61075], [1.92215, 9.61075, 7.6886], [3.8443, -0.0, -0.0], [3.8443, 1.92215, 1.92215], [5.76645, -0.0, 1.92215], [5.76645, 1.92215, -0.0], [3.8443, -0.0, 3.8443], [3.8443, 1.92215, 5.76645], [5.76645, -0.0, 5.76645], [5.76645, 1.92215, 3.8443], [3.8443, -0.0, 7.6886], [3.8443, 1.92215, 9.61075], [5.76645, -0.0, 9.61075], [5.76645, 1.92215, 7.6886], [3.8443, 3.8443, -0.0], [3.8443, 5.76645, 1.92215], [5.76645, 3.8443, 1.92215], [5.76645, 5.76645, -0.0], [3.8443, 3.8443, 3.8443], [3.8443, 5.76645, 5.76645], [5.76645, 3.8443, 5.76645], [5.76645, 5.76645, 3.8443], [3.8443, 3.8443, 7.6886], [3.8443, 5.76645, 9.61075], [5.76645, 3.8443, 9.61075], [5.76645, 5.76645, 7.6886], [3.8443, 7.6886, -0.0], [3.8443, 9.61075, 1.92215], [5.76645, 7.6886, 1.92215], [5.76645, 9.61075, -0.0], [3.8443, 7.6886, 3.8443], [3.8443, 9.61075, 5.76645], [5.76645, 7.6886, 5.76645], [5.76645, 9.61075, 3.8443], [3.8443, 7.6886, 7.6886], [3.8443, 9.61075, 9.61075], [5.76645, 7.6886, 9.61075], [5.76645, 9.61075, 7.6886], [7.6886, -0.0, -0.0], [7.6886, 1.92215, 1.92215], [9.61075, -0.0, 1.92215], [9.61075, 1.92215, -0.0], [7.6886, -0.0, 3.8443], [7.6886, 1.92215, 5.76645], [9.61075, -0.0, 5.76645], [9.61075, 1.92215, 3.8443], [7.6886, -0.0, 7.6886], [7.6886, 1.92215, 9.61075], [9.61075, -0.0, 9.61075], [9.61075, 1.92215, 7.6886], [7.6886, 3.8443, -0.0], [7.6886, 5.76645, 1.92215], [9.61075, 3.8443, 1.92215], [9.61075, 5.76645, -0.0], [7.6886, 3.8443, 3.8443], [7.6886, 5.76645, 5.76645], [9.61075, 3.8443, 5.76645], [9.61075, 5.76645, 3.8443], [7.6886, 3.8443, 7.6886], [7.6886, 5.76645, 9.61075], [9.61075, 3.8443, 9.61075], [9.61075, 5.76645, 7.6886], [7.6886, 7.6886, -0.0], [7.6886, 9.61075, 1.92215], [9.61075, 7.6886, 1.92215], [9.61075, 9.61075, -0.0], [7.6886, 7.6886, 3.8443], [7.6886, 9.61075, 5.76645], [9.61075, 7.6886, 5.76645], [9.61075, 9.61075, 3.8443], [7.6886, 7.6886, 7.6886], [7.6886, 9.61075, 9.61075], [9.61075, 7.6886, 9.61075], [9.61075, 9.61075, 7.6886]]}}, {"cell": "grain with one Na", "site": "in place of one Ir, 12 neighbours at 2.74 Å and the next at 3.82", "energy_from_the_grain_eV": 0.0, "k_mesh": [6, 6, 6], "energy_eV": -1280000.1515781833, "stress_GPa": [[-0.397, -0.0, 0.0], [-0.0, -0.397, -0.0], [0.0, -0.0, -0.397]], "total_site_moment_bohr_magnetons": 0.0, "start_made_by": "relaxation in the learned potential PET-OMat", "start_angstrom": {"symbols": ["Na", "Ir", "Ir", "Ir", "Ir", "Ir", "Ir", "Ir", "Ir", "Ir", "Ir", "Ir", "Ir", "Ir", "Ir", "Ir", "Ir", "Ir", "Ir", "Ir", "Ir", "Ir", "Ir", "Ir", "Ir", "Ir", "Ir", "Ir", "Ir", "Ir", "Ir", "Ir", "Ir", "Ir", "Ir", "Ir", "Ir", "Ir", "Ir", "Ir", "Ir", "Ir", "Ir", "Ir", "Ir", "Ir", "Ir", "Ir", "Ir", "Ir", "Ir", "Ir", "Ir", "Ir", "Ir", "Ir", "Ir", "Ir", "Ir", "Ir", "Ir", "Ir", "Ir", "Ir", "Ir", "Ir", "Ir", "Ir", "Ir", "Ir", "Ir", "Ir", "Ir", "Ir", "Ir", "Ir", "Ir", "Ir", "Ir", "Ir", "Ir", "Ir", "Ir", "Ir", "Ir", "Ir", "Ir", "Ir", "Ir", "Ir", "Ir", "Ir", "Ir", "Ir", "Ir", "Ir", "Ir", "Ir", "Ir", "Ir", "Ir", "Ir", "Ir", "Ir", "Ir", "Ir", "Ir", "Ir"], "cell": [[11.5329, 0.0, 0.0], [0.0, 11.5329, 0.0], [0.0, 0.0, 11.5329]], "positions": [[0.001142, 0.002503, 0.005775], [0.001142, 1.946002, 1.949274], [1.94464, 0.002503, 1.949274], [1.94464, 1.946002, 0.005775], [0.001142, 0.002503, 3.826142], [0.001142, 1.924732, 5.772225], [1.923371, 0.002503, 5.772225], [1.923398, 1.924759, 3.850589], [0.001142, 0.002503, 7.718308], [0.001142, 1.946002, 9.595176], [1.94464, 0.002503, 9.595176], [1.923398, 1.924759, 7.693861], [0.001142, 3.82287, 0.005775], [0.001142, 5.768953, 1.928004], [1.923398, 3.847317, 1.928031], [1.923371, 5.768953, 0.005775], [0.001142, 3.854074, 3.857345], [0.001142, 5.768953, 5.772225], [1.926656, 3.847866, 5.772225], [1.926656, 5.768953, 3.851138], [0.001142, 3.854074, 7.687105], [0.001142, 5.768953, 9.616446], [1.923398, 3.847317, 9.616419], [1.926656, 5.768953, 7.693312], [0.001142, 7.715036, 0.005775], [0.001142, 9.591905, 1.949274], [1.923398, 7.690589, 1.928031], [1.94464, 9.591905, 0.005775], [0.001142, 7.683833, 3.857345], [0.001142, 9.613174, 5.772225], [1.926656, 7.69004, 5.772225], [1.923398, 9.613147, 3.850589], [0.001142, 7.683833, 7.687105], [0.001142, 9.591905, 9.595176], [1.923398, 7.690589, 9.616419], [1.923398, 9.613147, 7.693861], [3.821509, 0.002503, 0.005775], [3.845956, 1.924759, 1.928031], [5.767592, 0.002503, 1.928004], [5.767592, 1.924732, 0.005775], [3.852712, 0.002503, 3.857345], [3.846505, 1.928018, 5.772225], [5.767592, 0.002503, 5.772225], [5.767592, 1.928018, 3.851138], [3.852712, 0.002503, 7.687105], [3.845956, 1.924759, 9.616419], [5.767592, 0.002503, 9.616446], [5.767592, 1.928018, 7.693312], [3.852712, 3.854074, 0.005775], [3.846505, 5.768953, 1.93129], [5.767592, 3.847866, 1.93129], [5.767592, 5.768953, 0.005775], [3.845012, 3.846374, 3.849645], [3.847373, 5.768953, 5.772225], [5.767592, 3.848735, 5.772225], [5.767592, 5.768953, 3.852007], [3.845012, 3.846374, 7.694805], [3.846505, 5.768953, 9.61316], [5.767592, 3.847866, 9.61316], [5.767592, 5.768953, 7.692444], [3.852712, 7.683833, 0.005775], [3.845956, 9.613147, 1.928031], [5.767592, 7.69004, 1.93129], [5.767592, 9.613174, 0.005775], [3.845012, 7.691533, 3.849645], [3.846505, 9.609889, 5.772225], [5.767592, 7.689172, 5.772225], [5.767592, 9.609889, 3.851138], [3.845012, 7.691533, 7.694805], [3.845956, 9.613147, 9.616419], [5.767592, 7.69004, 9.61316], [5.767592, 9.609889, 7.693312], [7.713675, 0.002503, 0.005775], [7.689228, 1.924759, 1.928031], [9.590543, 0.002503, 1.949274], [9.590543, 1.946002, 0.005775], [7.682471, 0.002503, 3.857345], [7.688679, 1.928018, 5.772225], [9.611813, 0.002503, 5.772225], [9.611786, 1.924759, 3.850589], [7.682471, 0.002503, 7.687105], [7.689228, 1.924759, 9.616419], [9.590543, 0.002503, 9.595176], [9.611786, 1.924759, 7.693861], [7.682471, 3.854074, 0.005775], [7.688679, 5.768953, 1.93129], [9.611786, 3.847317, 1.928031], [9.611813, 5.768953, 0.005775], [7.690171, 3.846374, 3.849645], [7.68781, 5.768953, 5.772225], [9.608527, 3.847866, 5.772225], [9.608527, 5.768953, 3.851138], [7.690171, 3.846374, 7.694805], [7.688679, 5.768953, 9.61316], [9.611786, 3.847317, 9.616419], [9.608527, 5.768953, 7.693312], [7.682471, 7.683833, 0.005775], [7.689228, 9.613147, 1.928031], [9.611786, 7.690589, 1.928031], [9.590543, 9.591905, 0.005775], [7.690171, 7.691533, 3.849645], [7.688679, 9.609889, 5.772225], [9.608527, 7.69004, 5.772225], [9.611786, 9.613147, 3.850589], [7.690171, 7.691533, 7.694805], [7.689228, 9.613147, 9.616419], [9.611786, 7.690589, 9.616419], [9.611786, 9.613147, 7.693861]]}, "relaxed_by_dft_angstrom": {"symbols": ["Na", "Ir", "Ir", "Ir", "Ir", "Ir", "Ir", "Ir", "Ir", "Ir", "Ir", "Ir", "Ir", "Ir", "Ir", "Ir", "Ir", "Ir", "Ir", "Ir", "Ir", "Ir", "Ir", "Ir", "Ir", "Ir", "Ir", "Ir", "Ir", "Ir", "Ir", "Ir", "Ir", "Ir", "Ir", "Ir", "Ir", "Ir", "Ir", "Ir", "Ir", "Ir", "Ir", "Ir", "Ir", "Ir", "Ir", "Ir", "Ir", "Ir", "Ir", "Ir", "Ir", "Ir", "Ir", "Ir", "Ir", "Ir", "Ir", "Ir", "Ir", "Ir", "Ir", "Ir", "Ir", "Ir", "Ir", "Ir", "Ir", "Ir", "Ir", "Ir", "Ir", "Ir", "Ir", "Ir", "Ir", "Ir", "Ir", "Ir", "Ir", "Ir", "Ir", "Ir", "Ir", "Ir", "Ir", "Ir", "Ir", "Ir", "Ir", "Ir", "Ir", "Ir", "Ir", "Ir", "Ir", "Ir", "Ir", "Ir", "Ir", "Ir", "Ir", "Ir", "Ir", "Ir", "Ir", "Ir"], "cell": [[11.5329, 0.0, 0.0], [0.0, 11.5329, 0.0], [0.0, 0.0, 11.5329]], "positions": [[0.001142, 0.002503, 0.005775], [0.001142, 1.941366, 1.944638], [1.940005, 0.002503, 1.944638], [1.940005, 1.941366, 0.005775], [0.001142, 0.002503, 3.823708], [0.001142, 1.923746, 5.772225], [1.922385, 0.002503, 5.772225], [1.92323, 1.924591, 3.849714], [0.001142, 0.002503, 7.720742], [0.001142, 1.941366, 9.599812], [1.940005, 0.002503, 9.599812], [1.92323, 1.924591, 7.694736], [0.001142, 3.820436, 0.005775], [0.001142, 5.768953, 1.927018], [1.92323, 3.846442, 1.927863], [1.922385, 5.768953, 0.005775], [0.001142, 3.855885, 3.859157], [0.001142, 5.768953, 5.772225], [1.926964, 3.847611, 5.772225], [1.926964, 5.768953, 3.850883], [0.001142, 3.855885, 7.685293], [0.001142, 5.768953, 9.617432], [1.92323, 3.846442, 9.616587], [1.926964, 5.768953, 7.693567], [0.001142, 7.71747, 0.005775], [0.001142, 9.59654, 1.944638], [1.92323, 7.691464, 1.927863], [1.940005, 9.59654, 0.005775], [0.001142, 7.682021, 3.859157], [0.001142, 9.61416, 5.772225], [1.926964, 7.690296, 5.772225], [1.92323, 9.613315, 3.849714], [0.001142, 7.682021, 7.685293], [0.001142, 9.59654, 9.599812], [1.92323, 7.691464, 9.616587], [1.92323, 9.613315, 7.694736], [3.819075, 0.002503, 0.005775], [3.845081, 1.924591, 1.927863], [5.767592, 0.002503, 1.927018], [5.767592, 1.923746, 0.005775], [3.854524, 0.002503, 3.859157], [3.846249, 1.928326, 5.772225], [5.767592, 0.002503, 5.772225], [5.767592, 1.928326, 3.850883], [3.854524, 0.002503, 7.685293], [3.845081, 1.924591, 9.616587], [5.767592, 0.002503, 9.617432], [5.767592, 1.928326, 7.693567], [3.854524, 3.855885, 0.005775], [3.846249, 5.768953, 1.931597], [5.767592, 3.847611, 1.931597], [5.767592, 5.768953, 0.005775], [3.844161, 3.845522, 3.848794], [3.846646, 5.768953, 5.772225], [5.767592, 3.848008, 5.772225], [5.767592, 5.768953, 3.851279], [3.844161, 3.845522, 7.695656], [3.846249, 5.768953, 9.612853], [5.767592, 3.847611, 9.612853], [5.767592, 5.768953, 7.693171], [3.854524, 7.682021, 0.005775], [3.845081, 9.613315, 1.927863], [5.767592, 7.690296, 1.931597], [5.767592, 9.61416, 0.005775], [3.844161, 7.692384, 3.848794], [3.846249, 9.609581, 5.772225], [5.767592, 7.689899, 5.772225], [5.767592, 9.609581, 3.850883], [3.844161, 7.692384, 7.695656], [3.845081, 9.613315, 9.616587], [5.767592, 7.690296, 9.612853], [5.767592, 9.609581, 7.693567], [7.716109, 0.002503, 0.005775], [7.690103, 1.924591, 1.927863], [9.595179, 0.002503, 1.944638], [9.595179, 1.941366, 0.005775], [7.68066, 0.002503, 3.859157], [7.688934, 1.928326, 5.772225], [9.612799, 0.002503, 5.772225], [9.611954, 1.924591, 3.849714], [7.68066, 0.002503, 7.685293], [7.690103, 1.924591, 9.616587], [9.595179, 0.002503, 9.599812], [9.611954, 1.924591, 7.694736], [7.68066, 3.855885, 0.005775], [7.688934, 5.768953, 1.931597], [9.611954, 3.846442, 1.927863], [9.612799, 5.768953, 0.005775], [7.691023, 3.845522, 3.848794], [7.688537, 5.768953, 5.772225], [9.608219, 3.847611, 5.772225], [9.608219, 5.768953, 3.850883], [7.691023, 3.845522, 7.695656], [7.688934, 5.768953, 9.612853], [9.611954, 3.846442, 9.616587], [9.608219, 5.768953, 7.693567], [7.68066, 7.682021, 0.005775], [7.690103, 9.613315, 1.927863], [9.611954, 7.691464, 1.927863], [9.595179, 9.59654, 0.005775], [7.691023, 7.692384, 3.848794], [7.688934, 9.609581, 5.772225], [9.608219, 7.690296, 5.772225], [9.611954, 9.613315, 3.849714], [7.691023, 7.692384, 7.695656], [7.690103, 9.613315, 9.616587], [9.611954, 7.691464, 9.616587], [9.611954, 9.613315, 7.694736]]}}, {"cell": "clean Σ5(210) tilt boundary", "k_mesh": [4, 4, 2], "energy_eV": -1051473.5005912539, "stress_GPa": [[4.3526, 0.0093, -0.1325], [0.0093, 4.9771, -0.5506], [-0.1325, -0.5506, -0.8542]], "total_site_moment_bohr_magnetons": 0.0, "start_made_by": "relaxation in the learned potential PET-OMat", "start_angstrom": {"symbols": ["Ir", "Ir", "Ir", "Ir", "Ir", "Ir", "Ir", "Ir", "Ir", "Ir", "Ir", "Ir", "Ir", "Ir", "Ir", "Ir", "Ir", "Ir", "Ir", "Ir", "Ir", "Ir", "Ir", "Ir", "Ir", "Ir", "Ir", "Ir", "Ir", "Ir", "Ir", "Ir", "Ir", "Ir", "Ir", "Ir", "Ir", "Ir", "Ir", "Ir", "Ir", "Ir", "Ir", "Ir", "Ir", "Ir", "Ir", "Ir", "Ir", "Ir", "Ir", "Ir", "Ir", "Ir", "Ir", "Ir", "Ir", "Ir", "Ir", "Ir", "Ir", "Ir", "Ir", "Ir", "Ir", "Ir", "Ir", "Ir", "Ir", "Ir", "Ir", "Ir", "Ir", "Ir", "Ir", "Ir", "Ir", "Ir", "Ir", "Ir", "Ir", "Ir", "Ir", "Ir", "Ir", "Ir", "Ir", "Ir"], "cell": [[7.6886, 0.0, 0.0], [0.0, 8.596116, 0.0], [1.890114, -0.787977, 19.69206]], "positions": [[5.745089, 3.503248, 15.555771], [5.747424, 0.955729, 16.19717], [3.823644, 2.66085, 17.117439], [3.823365, 0.11737, 18.029207], [5.74536, 1.806899, 18.804414], [9.588914, -0.77176, 19.70333], [1.931605, 1.735617, 0.910186], [3.853599, 3.425146, 1.685393], [3.85332, 0.881667, 2.597161], [1.929541, 2.586787, 3.51743], [1.931875, 0.039269, 4.158829], [3.830864, 1.742707, 14.346239], [5.760221, 3.463011, 13.145209], [1.914911, 0.926556, 12.472252], [3.837182, 2.613787, 11.614304], [3.838353, 0.076797, 10.681749], [1.916332, 1.771258, 9.8573], [3.838612, 3.46572, 9.032851], [3.839782, 0.92873, 8.100296], [5.762053, 2.61596, 7.242348], [1.916743, 0.079505, 6.569391], [3.8461, 1.79981, 5.368361], [7.667239, 7.801306, 15.555771], [7.669574, 5.253787, 16.19717], [5.745794, 6.958908, 17.117439], [5.745515, 4.415428, 18.029207], [7.66751, 6.104957, 18.804414], [3.822464, 3.526299, 19.70333], [3.853755, 6.033675, 0.910186], [5.775749, 7.723204, 1.685393], [5.77547, 5.179725, 2.597161], [3.851691, 6.884845, 3.51743], [3.854025, 4.337327, 4.158829], [5.753014, 6.040765, 14.346239], [7.682371, 7.761069, 13.145209], [3.837061, 5.224614, 12.472252], [5.759332, 6.911845, 11.614304], [5.760503, 4.374855, 10.681749], [3.838482, 6.069316, 9.8573], [5.760762, 7.763778, 9.032851], [5.761932, 5.226788, 8.100296], [7.684203, 6.914018, 7.242348], [3.838893, 4.377563, 6.569391], [5.76825, 6.097868, 5.368361], [1.900789, 3.503248, 15.555771], [1.903124, 0.955729, 16.19717], [7.667944, 2.66085, 17.117439], [7.667665, 0.11737, 18.029207], [1.90106, 1.806899, 18.804414], [5.744614, -0.77176, 19.70333], [5.775905, 1.735617, 0.910186], [7.697899, 3.425146, 1.685393], [7.69762, 0.881667, 2.597161], [5.773841, 2.586787, 3.51743], [5.776175, 0.039269, 4.158829], [7.675164, 1.742707, 14.346239], [1.915921, 3.463011, 13.145209], [5.759211, 0.926556, 12.472252], [7.681482, 2.613787, 11.614304], [7.682653, 0.076797, 10.681749], [5.760632, 1.771258, 9.8573], [7.682912, 3.46572, 9.032851], [7.684082, 0.92873, 8.100296], [1.917753, 2.61596, 7.242348], [5.761043, 0.079505, 6.569391], [7.6904, 1.79981, 5.368361], [3.822939, 7.801306, 15.555771], [3.825274, 5.253787, 16.19717], [1.901494, 6.958908, 17.117439], [1.901215, 4.415428, 18.029207], [3.82321, 6.104957, 18.804414], [7.666764, 3.526299, 19.70333], [7.698055, 6.033675, 0.910186], [1.931449, 7.723204, 1.685393], [1.93117, 5.179725, 2.597161], [7.695991, 6.884845, 3.51743], [7.698325, 4.337327, 4.158829], [1.908714, 6.040765, 14.346239], [3.838071, 7.761069, 13.145209], [7.681361, 5.224614, 12.472252], [1.915032, 6.911845, 11.614304], [1.916203, 4.374855, 10.681749], [7.682782, 6.069316, 9.8573], [1.916462, 7.763778, 9.032851], [1.917632, 5.226788, 8.100296], [3.839903, 6.914018, 7.242348], [7.683193, 4.377563, 6.569391], [1.92395, 6.097868, 5.368361]]}, "relaxed_by_dft_angstrom": {"symbols": ["Ir", "Ir", "Ir", "Ir", "Ir", "Ir", "Ir", "Ir", "Ir", "Ir", "Ir", "Ir", "Ir", "Ir", "Ir", "Ir", "Ir", "Ir", "Ir", "Ir", "Ir", "Ir", "Ir", "Ir", "Ir", "Ir", "Ir", "Ir", "Ir", "Ir", "Ir", "Ir", "Ir", "Ir", "Ir", "Ir", "Ir", "Ir", "Ir", "Ir", "Ir", "Ir", "Ir", "Ir", "Ir", "Ir", "Ir", "Ir", "Ir", "Ir", "Ir", "Ir", "Ir", "Ir", "Ir", "Ir", "Ir", "Ir", "Ir", "Ir", "Ir", "Ir", "Ir", "Ir", "Ir", "Ir", "Ir", "Ir", "Ir", "Ir", "Ir", "Ir", "Ir", "Ir", "Ir", "Ir", "Ir", "Ir", "Ir", "Ir", "Ir", "Ir", "Ir", "Ir", "Ir", "Ir", "Ir", "Ir"], "cell": [[7.6886, 0.0, 0.0], [0.0, 8.596116, 0.0], [1.890114, -0.787977, 19.69206]], "positions": [[5.74507, 3.507151, 15.552543], [5.747005, 0.956034, 16.211395], [3.823816, 2.675228, 17.130633], [3.823173, 0.119091, 18.03017], [5.745044, 1.812595, 18.803664], [9.588914, -0.771759, 19.70333], [1.93192, 1.729922, 0.910936], [3.853791, 3.423425, 1.68443], [3.853148, 0.867288, 2.583967], [1.929959, 2.586482, 3.503205], [1.931894, 0.035366, 4.162057], [3.831095, 1.735178, 14.336162], [5.760134, 3.450643, 13.148311], [1.9144, 0.919624, 12.457436], [3.837119, 2.622709, 11.604818], [3.838188, 0.066675, 10.683471], [1.916332, 1.771258, 9.8573], [3.838776, 3.475842, 9.031129], [3.839846, 0.919807, 8.109782], [5.762564, 2.622892, 7.257164], [1.91683, 0.091873, 6.566289], [3.84587, 1.807338, 5.378438], [7.66722, 7.805209, 15.552543], [7.669155, 5.254092, 16.211395], [5.745966, 6.973286, 17.130633], [5.745323, 4.417149, 18.03017], [7.667194, 6.110653, 18.803664], [3.822464, 3.526299, 19.70333], [3.85407, 6.02798, 0.910936], [5.775941, 7.721483, 1.68443], [5.775298, 5.165346, 2.583967], [3.852109, 6.88454, 3.503205], [3.854044, 4.333424, 4.162057], [5.753245, 6.033236, 14.336162], [7.682284, 7.748701, 13.148311], [3.83655, 5.217682, 12.457436], [5.759269, 6.920767, 11.604818], [5.760338, 4.364733, 10.683471], [3.838482, 6.069316, 9.8573], [5.760926, 7.7739, 9.031129], [5.761996, 5.217865, 8.109782], [7.684714, 6.92095, 7.257164], [3.83898, 4.389931, 6.566289], [5.76802, 6.105396, 5.378438], [1.90077, 3.507151, 15.552543], [1.902705, 0.956034, 16.211395], [7.668116, 2.675228, 17.130633], [7.667473, 0.119091, 18.03017], [1.900744, 1.812595, 18.803664], [5.744614, -0.771759, 19.70333], [5.77622, 1.729922, 0.910936], [7.698091, 3.423425, 1.68443], [7.697448, 0.867288, 2.583967], [5.774259, 2.586482, 3.503205], [5.776194, 0.035366, 4.162057], [7.675395, 1.735178, 14.336162], [1.915834, 3.450643, 13.148311], [5.7587, 0.919624, 12.457436], [7.681419, 2.622709, 11.604818], [7.682488, 0.066675, 10.683471], [5.760632, 1.771258, 9.8573], [7.683076, 3.475842, 9.031129], [7.684146, 0.919807, 8.109782], [1.918264, 2.622892, 7.257164], [5.76113, 0.091873, 6.566289], [7.69017, 1.807338, 5.378438], [3.82292, 7.805209, 15.552543], [3.824855, 5.254092, 16.211395], [1.901666, 6.973286, 17.130633], [1.901023, 4.417149, 18.03017], [3.822894, 6.110653, 18.803664], [7.666764, 3.526299, 19.70333], [7.69837, 6.02798, 0.910936], [1.931641, 7.721483, 1.68443], [1.930998, 5.165346, 2.583967], [7.696409, 6.88454, 3.503205], [7.698344, 4.333424, 4.162057], [1.908945, 6.033236, 14.336162], [3.837984, 7.748701, 13.148311], [7.68085, 5.217682, 12.457436], [1.914969, 6.920767, 11.604818], [1.916038, 4.364733, 10.683471], [7.682782, 6.069316, 9.8573], [1.916626, 7.7739, 9.031129], [1.917696, 5.217865, 8.109782], [3.840414, 6.92095, 7.257164], [7.68328, 4.389931, 6.566289], [1.92372, 6.105396, 5.378438]]}}, {"cell": "Σ5(210) tilt boundary with one Na", "site": "in place of one Ir, 0.0 Å from site 3, 12 neighbours at 2.87–2.92 Å and the next at 3.84", "energy_from_the_grain_eV": -1.098, "k_mesh": [4, 4, 2], "energy_eV": -1041013.0287770806, "stress_GPa": [[3.2439, 0.0084, -0.1496], [0.0084, 4.036, -0.3436], [-0.1496, -0.3436, -2.2223]], "total_site_moment_bohr_magnetons": 0.0, "start_made_by": "relaxation in the learned potential PET-OMat", "start_angstrom": {"symbols": ["Ir", "Ir", "Ir", "Ir", "Ir", "Ir", "Ir", "Ir", "Ir", "Ir", "Ir", "Ir", "Ir", "Ir", "Ir", "Ir", "Ir", "Ir", "Ir", "Ir", "Ir", "Ir", "Ir", "Ir", "Ir", "Ir", "Ir", "Ir", "Ir", "Ir", "Ir", "Ir", "Ir", "Ir", "Ir", "Ir", "Ir", "Ir", "Ir", "Ir", "Ir", "Ir", "Ir", "Ir", "Ir", "Ir", "Ir", "Ir", "Ir", "Ir", "Ir", "Ir", "Ir", "Ir", "Ir", "Ir", "Ir", "Ir", "Ir", "Ir", "Ir", "Ir", "Ir", "Ir", "Ir", "Ir", "Ir", "Ir", "Ir", "Ir", "Ir", "Ir", "Ir", "Ir", "Ir", "Ir", "Ir", "Ir", "Ir", "Ir", "Ir", "Ir", "Ir", "Ir", "Ir", "Ir", "Ir", "Na"], "cell": [[7.6886, 0.0, 0.0], [0.0, 8.596116, 0.0], [1.890114, -0.787977, 19.69206]], "positions": [[5.744859, 3.517157, 15.554457], [5.750642, 0.964263, 16.214086], [3.824824, 2.682985, 17.133207], [3.824875, 0.12872, 18.032465], [5.748098, 1.820988, 18.800609], [9.589491, -0.758527, 19.70481], [1.933389, 1.741786, 0.912422], [3.852284, 3.438808, 1.676505], [3.858804, 0.89227, 2.595142], [1.930934, 2.646665, 3.505954], [1.932726, 0.088241, 4.161034], [3.830526, 1.737434, 14.344881], [5.758525, 3.435988, 13.157554], [1.913286, 0.906273, 12.469688], [3.836753, 2.607035, 11.621769], [3.836548, 0.056289, 10.693968], [1.914729, 1.760028, 9.868381], [3.836059, 3.466147, 9.054325], [3.840209, 0.91836, 8.111778], [5.760963, 2.598971, 7.296535], [1.915394, 0.11065, 6.573512], [3.844415, 1.807057, 5.378339], [7.668915, 7.812971, 15.55483], [7.671139, 5.261341, 16.212447], [5.745885, 6.982708, 17.131907], [5.747703, 4.427767, 18.023019], [7.668284, 6.12008, 18.794796], [3.823779, 3.527003, 19.681549], [3.847198, 6.037712, 0.894738], [5.77772, 7.748789, 1.654297], [5.77664, 5.17822, 2.561539], [3.883178, 6.914901, 3.41638], [3.897434, 4.349153, 4.165917], [5.751733, 6.036755, 14.346692], [7.683972, 7.738874, 13.155239], [3.836205, 5.20569, 12.48644], [5.757609, 6.904365, 11.630924], [5.759143, 4.353753, 10.701372], [3.831727, 6.053239, 9.88891], [5.759462, 7.775722, 9.074022], [5.760739, 5.210102, 8.138241], [7.660605, 6.928286, 7.354702], [3.882149, 4.369578, 6.569542], [5.767363, 6.114822, 5.376422], [1.903612, 3.517568, 15.55278], [1.902059, 0.96459, 16.213689], [7.669953, 2.684828, 17.129154], [7.668956, 0.130001, 18.023042], [1.900541, 1.820888, 18.80051], [5.74659, -0.758658, 19.705149], [5.777702, 1.746767, 0.892486], [7.702874, 3.439279, 1.675765], [7.695273, 0.892853, 2.594948], [5.77488, 2.584461, 3.479322], [5.777741, 0.040885, 4.166284], [7.674637, 1.73503, 14.338234], [1.913473, 3.433322, 13.155255], [5.756729, 0.906442, 12.4836], [7.678873, 2.606328, 11.621506], [7.680818, 0.056151, 10.692896], [5.759057, 1.761316, 9.889856], [7.683583, 3.466615, 9.052992], [7.680955, 0.918811, 8.110711], [1.91705, 2.656718, 7.274459], [5.758854, 0.065445, 6.574189], [7.690926, 1.805437, 5.377407], [3.82388, 7.817281, 15.557791], [3.825775, 5.263832, 16.215451], [1.904509, 6.982749, 17.132772], [1.901616, 4.428253, 18.023976], [3.824493, 6.123373, 18.807186], [7.667693, 3.538577, 19.697544], [7.707364, 6.037743, 0.89428], [1.93278, 7.72615, 1.710945], [1.931624, 5.154297, 2.583753], [7.668754, 6.915468, 3.415506], [7.653243, 4.347521, 4.166487], [1.909044, 6.037323, 14.343105], [3.832266, 7.73857, 13.156808], [7.678292, 5.205812, 12.486156], [1.913909, 6.910087, 11.615213], [1.914241, 4.344281, 10.714985], [7.686403, 6.053719, 9.888708], [1.915036, 7.754236, 9.022253], [1.916149, 5.182918, 8.120691], [3.859951, 6.928975, 7.355187], [7.638744, 4.370678, 6.569268], [1.923055, 6.089584, 5.37812]]}, "relaxed_by_dft_angstrom": {"symbols": ["Ir", "Ir", "Ir", "Ir", "Ir", "Ir", "Ir", "Ir", "Ir", "Ir", "Ir", "Ir", "Ir", "Ir", "Ir", "Ir", "Ir", "Ir", "Ir", "Ir", "Ir", "Ir", "Ir", "Ir", "Ir", "Ir", "Ir", "Ir", "Ir", "Ir", "Ir", "Ir", "Ir", "Ir", "Ir", "Ir", "Ir", "Ir", "Ir", "Ir", "Ir", "Ir", "Ir", "Ir", "Ir", "Ir", "Ir", "Ir", "Ir", "Ir", "Ir", "Ir", "Ir", "Ir", "Ir", "Ir", "Ir", "Ir", "Ir", "Ir", "Ir", "Ir", "Ir", "Ir", "Ir", "Ir", "Ir", "Ir", "Ir", "Ir", "Ir", "Ir", "Ir", "Ir", "Ir", "Ir", "Ir", "Ir", "Ir", "Ir", "Ir", "Ir", "Ir", "Ir", "Ir", "Ir", "Ir", "Na"], "cell": [[7.6886, 0.0, 0.0], [0.0, 8.596116, 0.0], [1.890114, -0.787977, 19.69206]], "positions": [[5.744123, 3.51516, 15.555639], [5.750482, 0.963964, 16.214131], [3.822582, 2.685179, 17.134401], [3.823114, 0.131775, 18.031981], [5.74609, 1.823974, 18.802886], [9.588953, -0.756507, 19.707064], [1.931361, 1.746874, 0.908708], [3.84808, 3.443377, 1.68103], [3.856749, 0.892807, 2.591139], [1.929339, 2.649146, 3.498929], [1.930829, 0.099152, 4.165478], [3.830271, 1.731772, 14.339341], [5.759967, 3.437874, 13.158882], [1.914171, 0.908856, 12.470432], [3.838117, 2.607868, 11.622547], [3.836688, 0.054507, 10.6927], [1.916597, 1.757782, 9.872116], [3.835585, 3.463041, 9.050951], [3.841478, 0.914128, 8.114162], [5.762881, 2.598775, 7.295136], [1.917627, 0.103946, 6.567404], [3.843346, 1.798637, 5.374708], [7.668288, 7.80974, 15.556326], [7.668184, 5.261157, 16.2105], [5.74245, 6.985662, 17.135812], [5.747255, 4.429759, 18.02322], [7.666235, 6.120157, 18.796515], [3.822569, 3.532377, 19.680427], [3.845327, 6.041418, 0.896858], [5.775537, 7.753714, 1.654159], [5.774494, 5.186145, 2.567126], [3.888818, 6.917887, 3.417438], [3.899475, 4.344008, 4.172074], [5.753048, 6.03575, 14.341664], [7.684765, 7.740652, 13.155251], [3.839189, 5.204386, 12.483377], [5.759554, 6.903577, 11.627611], [5.760616, 4.353308, 10.697909], [3.83207, 6.052212, 9.885477], [5.760799, 7.770178, 9.072431], [5.76255, 5.208233, 8.141683], [7.656078, 6.92501, 7.350987], [3.885106, 4.359766, 6.569309], [5.768926, 6.117685, 5.374948], [1.900765, 3.514749, 15.555531], [1.898922, 0.963795, 16.214612], [7.668512, 2.687956, 17.132596], [7.666998, 0.133853, 18.023672], [1.899026, 1.824057, 18.803444], [5.743923, -0.756553, 19.707789], [5.775788, 1.753016, 0.891808], [7.702691, 3.443373, 1.680662], [7.692665, 0.892501, 2.591512], [5.774025, 2.585787, 3.477855], [5.774981, 0.049344, 4.164447], [7.677262, 1.730462, 14.338561], [1.916317, 3.437053, 13.156616], [5.759029, 0.906789, 12.482893], [7.680745, 2.607841, 11.622705], [7.684199, 0.054648, 10.690808], [5.760859, 1.760733, 9.887591], [7.686534, 3.463358, 9.050853], [7.683259, 0.914358, 8.114035], [1.918316, 2.652418, 7.271627], [5.761684, 0.069326, 6.574735], [7.694091, 1.799024, 5.373868], [3.821963, 7.816396, 15.558235], [3.824957, 5.264229, 16.215387], [1.904953, 6.984514, 17.136045], [1.898696, 4.431478, 18.026406], [3.823361, 6.124521, 18.812878], [7.666248, 3.544711, 19.7035], [7.706359, 6.041632, 0.896626], [1.931079, 7.726672, 1.719525], [1.930484, 5.158119, 2.599526], [7.659307, 6.917687, 3.417051], [7.649019, 4.343044, 4.171715], [1.909831, 6.033628, 14.343506], [3.835645, 7.738395, 13.156721], [7.678408, 5.204399, 12.484928], [1.915044, 6.909958, 11.613672], [1.915935, 4.343811, 10.716163], [7.689707, 6.052525, 9.885585], [1.917136, 7.747065, 9.017416], [1.918042, 5.181139, 8.10651], [3.869449, 6.924728, 7.351681], [7.640485, 4.36044, 6.569097], [1.92441, 6.084079, 5.364501]]}}, {"cell": "Σ5(210) tilt boundary with one Na", "site": "in place of one Ir, 0.5 Å from site 4, 15 neighbours at 2.69–3.54 Å and the next at 3.86", "energy_from_the_grain_eV": -0.808, "k_mesh": [4, 4, 2], "energy_eV": -1041012.7525582344, "stress_GPa": [[3.1826, 0.0221, -0.1355], [0.0221, 3.0217, 0.6068], [-0.1355, 0.6068, -0.5674]], "total_site_moment_bohr_magnetons": 0.0, "start_made_by": "relaxation in the learned potential PET-OMat", "start_angstrom": {"symbols": ["Ir", "Ir", "Ir", "Ir", "Ir", "Ir", "Ir", "Ir", "Ir", "Ir", "Ir", "Ir", "Ir", "Ir", "Ir", "Ir", "Ir", "Ir", "Ir", "Ir", "Ir", "Ir", "Ir", "Ir", "Ir", "Ir", "Ir", "Ir", "Ir", "Ir", "Ir", "Ir", "Ir", "Ir", "Ir", "Ir", "Ir", "Ir", "Ir", "Ir", "Ir", "Ir", "Ir", "Ir", "Ir", "Na", "Ir", "Ir", "Ir", "Ir", "Ir", "Ir", "Ir", "Ir", "Ir", "Ir", "Ir", "Ir", "Ir", "Ir", "Ir", "Ir", "Ir", "Ir", "Ir", "Ir", "Ir", "Ir", "Ir", "Ir", "Ir", "Ir", "Ir", "Ir", "Ir", "Ir", "Ir", "Ir", "Ir", "Ir", "Ir", "Ir", "Ir", "Ir", "Ir", "Ir", "Ir", "Ir"], "cell": [[7.6886, 0.0, 0.0], [0.0, 8.596116, 0.0], [1.890114, -0.787977, 19.69206]], "positions": [[5.74957, 3.414, 15.579323], [5.748206, 0.877739, 16.205081], [3.802408, 2.59621, 17.133049], [3.818439, 0.024895, 18.018101], [5.748664, 1.72032, 18.798915], [9.591467, -0.845436, 19.689685], [1.935033, 1.650173, 0.91186], [3.85685, 3.342437, 1.687027], [3.856079, 0.803483, 2.599202], [1.934638, 2.526264, 3.518425], [1.933076, -0.038735, 4.172602], [3.947333, 1.876513, 14.256378], [5.755954, 3.582491, 13.140492], [1.911306, 1.015967, 12.475857], [3.828413, 2.724007, 11.601042], [3.829052, 0.165008, 10.682968], [1.912964, 1.875221, 9.859367], [3.838221, 3.578994, 9.029708], [3.83669, 1.011709, 8.108109], [5.760305, 2.706827, 7.261704], [1.913258, 0.187205, 6.572867], [3.841285, 1.82676, 5.425937], [7.568011, 7.63046, 15.572762], [7.657747, 5.163021, 16.247022], [5.749212, 6.890642, 17.218745], [5.748514, 4.320515, 18.040489], [7.68172, 6.007191, 18.826092], [3.823024, 3.435835, 19.720871], [3.857394, 5.944088, 0.924763], [5.775182, 7.646864, 1.685852], [5.774868, 5.097638, 2.597354], [3.8543, 6.82546, 3.516643], [3.857651, 4.25499, 4.175796], [5.75159, 5.975736, 14.356456], [7.692623, 7.911001, 13.193638], [3.829462, 5.327758, 12.475886], [5.756151, 7.026157, 11.629377], [5.756753, 4.473603, 10.686143], [3.835163, 6.170955, 9.881855], [5.757728, 7.87557, 9.038499], [5.75946, 5.310657, 8.11466], [7.681197, 7.003032, 7.267844], [3.834456, 4.493113, 6.572686], [5.763945, 6.12626, 5.419121], [1.904457, 3.504161, 15.564461], [1.90672, 0.783307, 15.810051], [7.694547, 2.595227, 17.132825], [7.676845, 0.024058, 18.019435], [1.90386, 1.71229, 18.791653], [5.747216, -0.845569, 19.730822], [5.779753, 1.6506, 0.912169], [7.701039, 3.343775, 1.699143], [7.70059, 0.798796, 2.583858], [5.774845, 2.526465, 3.518687], [5.782482, -0.037653, 4.17296], [7.558723, 1.875251, 14.25855], [1.912004, 3.545641, 13.171253], [5.755701, 0.99735, 12.418778], [7.684027, 2.723986, 11.601411], [7.685063, 0.165311, 10.683082], [5.757022, 1.869574, 9.858511], [7.67704, 3.578287, 9.03086], [7.680994, 1.011664, 8.108417], [1.914649, 2.706324, 7.265079], [5.757832, 0.185477, 6.573205], [7.68624, 1.823475, 5.419677], [3.930609, 7.627393, 15.573099], [3.841705, 5.161248, 16.247278], [1.904626, 6.881908, 17.120435], [1.903535, 4.296195, 18.050891], [3.815051, 6.007404, 18.825822], [7.671518, 3.436073, 19.721242], [7.701523, 5.944656, 0.935883], [1.938578, 7.646763, 1.685566], [1.937582, 5.097027, 2.596576], [7.699302, 6.826463, 3.512166], [7.702327, 4.255647, 4.169957], [1.906232, 6.07732, 14.397944], [3.819789, 7.911615, 13.193744], [7.681367, 5.328032, 12.47585], [1.912132, 7.034845, 11.618216], [1.912858, 4.469929, 10.696823], [7.679268, 6.170879, 9.881866], [1.91344, 7.871561, 9.033051], [1.914131, 5.307466, 8.122318], [3.837988, 7.00347, 7.268346], [7.681242, 4.492918, 6.570183], [1.919093, 6.126735, 5.42337]]}, "relaxed_by_dft_angstrom": {"symbols": ["Ir", "Ir", "Ir", "Ir", "Ir", "Ir", "Ir", "Ir", "Ir", "Ir", "Ir", "Ir", "Ir", "Ir", "Ir", "Ir", "Ir", "Ir", "Ir", "Ir", "Ir", "Ir", "Ir", "Ir", "Ir", "Ir", "Ir", "Ir", "Ir", "Ir", "Ir", "Ir", "Ir", "Ir", "Ir", "Ir", "Ir", "Ir", "Ir", "Ir", "Ir", "Ir", "Ir", "Ir", "Ir", "Na", "Ir", "Ir", "Ir", "Ir", "Ir", "Ir", "Ir", "Ir", "Ir", "Ir", "Ir", "Ir", "Ir", "Ir", "Ir", "Ir", "Ir", "Ir", "Ir", "Ir", "Ir", "Ir", "Ir", "Ir", "Ir", "Ir", "Ir", "Ir", "Ir", "Ir", "Ir", "Ir", "Ir", "Ir", "Ir", "Ir", "Ir", "Ir", "Ir", "Ir", "Ir", "Ir"], "cell": [[7.6886, 0.0, 0.0], [0.0, 8.596116, 0.0], [1.890114, -0.787977, 19.69206]], "positions": [[5.748587, 3.383745, 15.591601], [5.747744, 0.840416, 16.199491], [3.803032, 2.545219, 17.126617], [3.81776, -0.025507, 18.002555], [5.746208, 1.67452, 18.793612], [9.590285, -0.886796, 19.683545], [1.930676, 1.604244, 0.898378], [3.855006, 3.293104, 1.676081], [3.854429, 0.770374, 2.592087], [1.935214, 2.493402, 3.520529], [1.933575, -0.078163, 4.17308], [3.930124, 1.96196, 14.241288], [5.757518, 3.61389, 13.132667], [1.913642, 1.063291, 12.460885], [3.830894, 2.773927, 11.595028], [3.834568, 0.21394, 10.685047], [1.915484, 1.92714, 9.856324], [3.840744, 3.628274, 9.024827], [3.838572, 1.059105, 8.095971], [5.76081, 2.747767, 7.264612], [1.913703, 0.233564, 6.569702], [3.843742, 1.841206, 5.452556], [7.574646, 7.563671, 15.568286], [7.662959, 5.113039, 16.243969], [5.747724, 6.841141, 17.203845], [5.746784, 4.278343, 18.043289], [7.67961, 5.955586, 18.82122], [3.822097, 3.390596, 19.722179], [3.855405, 5.894351, 0.927779], [5.773403, 7.603368, 1.678222], [5.774623, 5.063459, 2.598937], [3.852694, 6.790983, 3.524564], [3.856458, 4.214741, 4.178819], [5.750624, 5.942284, 14.401977], [7.704515, 7.982362, 13.213638], [3.830561, 5.378849, 12.489951], [5.758155, 7.075119, 11.649333], [5.75862, 4.532841, 10.686855], [3.836937, 6.222184, 9.890508], [5.758937, 7.925756, 9.035891], [5.760854, 5.358558, 8.111307], [7.683427, 7.043919, 7.270025], [3.837722, 4.537492, 6.568349], [5.764699, 6.151081, 5.446399], [1.902702, 3.442896, 15.57699], [1.906448, 0.739828, 15.754663], [7.69198, 2.54433, 17.126048], [7.675148, -0.0254, 18.002882], [1.902402, 1.658912, 18.782038], [5.745456, -0.895695, 19.728754], [5.780263, 1.604025, 0.897894], [7.699043, 3.300083, 1.702685], [7.69915, 0.764021, 2.579336], [5.771431, 2.493531, 3.520927], [5.778019, -0.074962, 4.173288], [7.578222, 1.964791, 14.245117], [1.914241, 3.598835, 13.162347], [5.757752, 1.03764, 12.436535], [7.684648, 2.773617, 11.594706], [7.683133, 0.214868, 10.684608], [5.758418, 1.919268, 9.863531], [7.678378, 3.627117, 9.026903], [7.682548, 1.061049, 8.098626], [1.916729, 2.748478, 7.261814], [5.762292, 0.227556, 6.571828], [7.68417, 1.844622, 5.451817], [3.921396, 7.561742, 15.568744], [3.833284, 5.111925, 16.242448], [1.903193, 6.8378, 17.117971], [1.902369, 4.240967, 18.047472], [3.81364, 5.955817, 18.820556], [7.669274, 3.39015, 19.722653], [7.699607, 5.897199, 0.928621], [1.936666, 7.603365, 1.678259], [1.93494, 5.062594, 2.598405], [7.697417, 6.792188, 3.514792], [7.700039, 4.214362, 4.174454], [1.905307, 6.05664, 14.426969], [3.813363, 7.982079, 13.213358], [7.683759, 5.379679, 12.490325], [1.913843, 7.08865, 11.615636], [1.914674, 4.524889, 10.692629], [7.680907, 6.221904, 9.891265], [1.915558, 7.923057, 9.033409], [1.915864, 5.357064, 8.114586], [3.838208, 7.04181, 7.269265], [7.682287, 4.541291, 6.567176], [1.918968, 6.153021, 5.451612]]}}, {"cell": "clean Σ9(221) tilt boundary", "k_mesh": [4, 4, 2], "energy_eV": -1147066.0286513057, "stress_GPa": [[1.8334, -0.0, -0.0], [-0.0, 0.2645, -0.0], [-0.0, -0.0, -0.5815]], "total_site_moment_bohr_magnetons": 0.0, "start_made_by": "relaxation in the learned potential PET-OMat", "start_angstrom": {"symbols": ["Ir", "Ir", "Ir", "Ir", "Ir", "Ir", "Ir", "Ir", "Ir", "Ir", "Ir", "Ir", "Ir", "Ir", "Ir", "Ir", "Ir", "Ir", "Ir", "Ir", "Ir", "Ir", "Ir", "Ir", "Ir", "Ir", "Ir", "Ir", "Ir", "Ir", "Ir", "Ir", "Ir", "Ir", "Ir", "Ir", "Ir", "Ir", "Ir", "Ir", "Ir", "Ir", "Ir", "Ir", "Ir", "Ir", "Ir", "Ir", "Ir", "Ir", "Ir", "Ir", "Ir", "Ir", "Ir", "Ir", "Ir", "Ir", "Ir", "Ir", "Ir", "Ir", "Ir", "Ir", "Ir", "Ir", "Ir", "Ir", "Ir", "Ir", "Ir", "Ir", "Ir", "Ir", "Ir", "Ir", "Ir", "Ir", "Ir", "Ir", "Ir", "Ir", "Ir", "Ir", "Ir", "Ir", "Ir", "Ir", "Ir", "Ir", "Ir", "Ir", "Ir", "Ir", "Ir", "Ir"], "cell": [[8.154992, 0.0, -0.0], [-0.0, 8.154992, -0.0], [0.0, 0.0, 21.099792]], "positions": [[0.678684, 7.547526, 16.382604], [2.037849, 1.568102, 17.001145], [0.678684, 3.905621, 17.550378], [2.037849, 6.122814, 18.220064], [0.678684, 0.233562, 18.90288], [2.037849, 2.520916, 19.515899], [0.678684, 4.768518, 20.141892], [2.037849, 7.015633, 20.797578], [0.678684, 1.164961, 0.329285], [2.037849, 3.412075, 0.98497], [0.678684, 5.659678, 1.610963], [2.037849, 7.947032, 2.223982], [0.678684, 2.05778, 2.906798], [2.037849, 4.274973, 3.576485], [0.678684, 6.612492, 4.125717], [2.037849, 0.633068, 4.744258], [2.037849, 3.47003, 15.294155], [0.678684, 5.645598, 14.675613], [2.037849, 7.983117, 14.126381], [0.678684, 2.045318, 13.456694], [2.037849, 4.311058, 12.773879], [0.678684, 6.598411, 12.160859], [2.037849, 0.691023, 11.534866], [0.678684, 2.938137, 10.879181], [2.037849, 5.242457, 10.247682], [0.678684, 7.489571, 9.591996], [2.037849, 1.582182, 8.966003], [0.678684, 3.869536, 8.352984], [2.037849, 6.135276, 7.670168], [0.678684, 0.197477, 7.000481], [2.037849, 2.534996, 6.451249], [0.678684, 4.710563, 5.832708], [3.397014, 7.547526, 16.382604], [4.75618, 1.568102, 17.001145], [3.397014, 3.905621, 17.550378], [4.75618, 6.122814, 18.220064], [3.397014, 0.233562, 18.90288], [4.75618, 2.520916, 19.515899], [3.397014, 4.768518, 20.141892], [4.75618, 7.015633, 20.797578], [3.397014, 1.164961, 0.329285], [4.75618, 3.412075, 0.98497], [3.397014, 5.659678, 1.610963], [4.75618, 7.947032, 2.223982], [3.397014, 2.05778, 2.906798], [4.75618, 4.274973, 3.576485], [3.397014, 6.612492, 4.125717], [4.75618, 0.633068, 4.744258], [4.75618, 3.47003, 15.294155], [3.397014, 5.645598, 14.675613], [4.75618, 7.983117, 14.126381], [3.397014, 2.045318, 13.456694], [4.75618, 4.311058, 12.773879], [3.397014, 6.598411, 12.160859], [4.75618, 0.691023, 11.534866], [3.397014, 2.938137, 10.879181], [4.75618, 5.242457, 10.247682], [3.397014, 7.489571, 9.591996], [4.75618, 1.582182, 8.966003], [3.397014, 3.869536, 8.352984], [4.75618, 6.135276, 7.670168], [3.397014, 0.197477, 7.000481], [4.75618, 2.534996, 6.451249], [3.397014, 4.710563, 5.832708], [6.115345, 7.547526, 16.382604], [7.47451, 1.568102, 17.001145], [6.115345, 3.905621, 17.550378], [7.47451, 6.122814, 18.220064], [6.115345, 0.233562, 18.90288], [7.47451, 2.520916, 19.515899], [6.115345, 4.768518, 20.141892], [7.47451, 7.015633, 20.797578], [6.115345, 1.164961, 0.329285], [7.47451, 3.412075, 0.98497], [6.115345, 5.659678, 1.610963], [7.47451, 7.947032, 2.223982], [6.115345, 2.05778, 2.906798], [7.47451, 4.274973, 3.576485], [6.115345, 6.612492, 4.125717], [7.47451, 0.633068, 4.744258], [7.47451, 3.47003, 15.294155], [6.115345, 5.645598, 14.675613], [7.47451, 7.983117, 14.126381], [6.115345, 2.045318, 13.456694], [7.47451, 4.311058, 12.773879], [6.115345, 6.598411, 12.160859], [7.47451, 0.691023, 11.534866], [6.115345, 2.938137, 10.879181], [7.47451, 5.242457, 10.247682], [6.115345, 7.489571, 9.591996], [7.47451, 1.582182, 8.966003], [6.115345, 3.869536, 8.352984], [7.47451, 6.135276, 7.670168], [6.115345, 0.197477, 7.000481], [7.47451, 2.534996, 6.451249], [6.115345, 4.710563, 5.832708]]}, "relaxed_by_dft_angstrom": {"symbols": ["Ir", "Ir", "Ir", "Ir", "Ir", "Ir", "Ir", "Ir", "Ir", "Ir", "Ir", "Ir", "Ir", "Ir", "Ir", "Ir", "Ir", "Ir", "Ir", "Ir", "Ir", "Ir", "Ir", "Ir", "Ir", "Ir", "Ir", "Ir", "Ir", "Ir", "Ir", "Ir", "Ir", "Ir", "Ir", "Ir", "Ir", "Ir", "Ir", "Ir", "Ir", "Ir", "Ir", "Ir", "Ir", "Ir", "Ir", "Ir", "Ir", "Ir", "Ir", "Ir", "Ir", "Ir", "Ir", "Ir", "Ir", "Ir", "Ir", "Ir", "Ir", "Ir", "Ir", "Ir", "Ir", "Ir", "Ir", "Ir", "Ir", "Ir", "Ir", "Ir", "Ir", "Ir", "Ir", "Ir", "Ir", "Ir", "Ir", "Ir", "Ir", "Ir", "Ir", "Ir", "Ir", "Ir", "Ir", "Ir", "Ir", "Ir", "Ir", "Ir", "Ir", "Ir", "Ir", "Ir"], "cell": [[8.154992, 0.0, 0.0], [0.0, 8.154992, 0.0], [0.0, 0.0, 21.099792]], "positions": [[0.678684, 7.545888, 16.38492], [2.037849, 1.570684, 17.001406], [0.678684, 3.912919, 17.555837], [2.037849, 6.133328, 18.237597], [0.678684, 0.245421, 18.905398], [2.037849, 2.519576, 19.513213], [0.678684, 4.77002, 20.144828], [2.037849, 7.016906, 20.796733], [0.678684, 1.163688, 0.330129], [2.037849, 3.410573, 0.982035], [0.678684, 5.661018, 1.613649], [2.037849, 7.935173, 2.221464], [0.678684, 2.047265, 2.889265], [2.037849, 4.267675, 3.571025], [0.678684, 6.609909, 4.125457], [2.037849, 0.634706, 4.741943], [2.037849, 3.468392, 15.291839], [0.678684, 5.64818, 14.675353], [2.037849, 7.990415, 14.120921], [0.678684, 2.055832, 13.439161], [2.037849, 4.322917, 12.77136], [0.678684, 6.597072, 12.163545], [2.037849, 0.692524, 11.531931], [0.678684, 2.93941, 10.880025], [2.037849, 5.241184, 10.246837], [0.678684, 7.488069, 9.594932], [2.037849, 1.583522, 8.963317], [0.678684, 3.857677, 8.355502], [2.037849, 6.124761, 7.687701], [0.678684, 0.190179, 7.005941], [2.037849, 2.532413, 6.45151], [0.678684, 4.712202, 5.835024], [3.397014, 7.545888, 16.38492], [4.75618, 1.570684, 17.001406], [3.397014, 3.912919, 17.555837], [4.75618, 6.133328, 18.237597], [3.397014, 0.245421, 18.905398], [4.75618, 2.519576, 19.513213], [3.397014, 4.77002, 20.144828], [4.75618, 7.016906, 20.796733], [3.397014, 1.163688, 0.330129], [4.75618, 3.410573, 0.982035], [3.397014, 5.661018, 1.613649], [4.75618, 7.935173, 2.221464], [3.397014, 2.047265, 2.889265], [4.75618, 4.267675, 3.571025], [3.397014, 6.609909, 4.125457], [4.75618, 0.634706, 4.741943], [4.75618, 3.468392, 15.291839], [3.397014, 5.64818, 14.675353], [4.75618, 7.990415, 14.120921], [3.397014, 2.055832, 13.439161], [4.75618, 4.322917, 12.77136], [3.397014, 6.597072, 12.163545], [4.75618, 0.692524, 11.531931], [3.397014, 2.93941, 10.880025], [4.75618, 5.241184, 10.246837], [3.397014, 7.488069, 9.594932], [4.75618, 1.583522, 8.963317], [3.397014, 3.857677, 8.355502], [4.75618, 6.124761, 7.687701], [3.397014, 0.190179, 7.005941], [4.75618, 2.532413, 6.45151], [3.397014, 4.712202, 5.835024], [6.115345, 7.545888, 16.38492], [7.47451, 1.570684, 17.001406], [6.115345, 3.912919, 17.555837], [7.47451, 6.133328, 18.237597], [6.115345, 0.245421, 18.905398], [7.47451, 2.519576, 19.513213], [6.115345, 4.77002, 20.144828], [7.47451, 7.016906, 20.796733], [6.115345, 1.163688, 0.330129], [7.47451, 3.410573, 0.982035], [6.115345, 5.661018, 1.613649], [7.47451, 7.935173, 2.221464], [6.115345, 2.047265, 2.889265], [7.47451, 4.267675, 3.571025], [6.115345, 6.609909, 4.125457], [7.47451, 0.634706, 4.741943], [7.47451, 3.468392, 15.291839], [6.115345, 5.64818, 14.675353], [7.47451, 7.990415, 14.120921], [6.115345, 2.055832, 13.439161], [7.47451, 4.322917, 12.77136], [6.115345, 6.597072, 12.163545], [7.47451, 0.692524, 11.531931], [6.115345, 2.93941, 10.880025], [7.47451, 5.241184, 10.246837], [6.115345, 7.488069, 9.594932], [7.47451, 1.583522, 8.963317], [6.115345, 3.857677, 8.355502], [7.47451, 6.124761, 7.687701], [6.115345, 0.190179, 7.005941], [7.47451, 2.532413, 6.45151], [6.115345, 4.712202, 5.835024]]}}, {"cell": "Σ9(221) tilt boundary with one Na", "site": "in place of one Ir, 0.3 Å from site 2, with like sites only 2.72 Å apart, 11 neighbours at 2.52–3.03 Å and the next at 3.51", "energy_from_the_grain_eV": -0.4, "k_mesh": [4, 4, 2], "energy_eV": -1136604.8725865227, "stress_GPa": [[1.592, -0.0, -0.0], [-0.0, -0.5716, -0.6327], [-0.0, -0.6327, -0.7265]], "total_site_moment_bohr_magnetons": 0.0, "start_made_by": "relaxation in the learned potential PET-OMat", "start_angstrom": {"symbols": ["Ir", "Ir", "Ir", "Ir", "Ir", "Ir", "Ir", "Ir", "Ir", "Ir", "Ir", "Ir", "Ir", "Ir", "Ir", "Ir", "Ir", "Ir", "Ir", "Ir", "Ir", "Ir", "Ir", "Ir", "Ir", "Ir", "Ir", "Ir", "Ir", "Ir", "Ir", "Ir", "Ir", "Ir", "Ir", "Ir", "Ir", "Ir", "Ir", "Ir", "Ir", "Ir", "Ir", "Ir", "Ir", "Ir", "Ir", "Ir", "Ir", "Ir", "Ir", "Ir", "Ir", "Ir", "Ir", "Ir", "Ir", "Ir", "Ir", "Ir", "Ir", "Ir", "Ir", "Ir", "Ir", "Ir", "Ir", "Ir", "Ir", "Ir", "Ir", "Ir", "Ir", "Ir", "Ir", "Ir", "Ir", "Ir", "Ir", "Ir", "Ir", "Na", "Ir", "Ir", "Ir", "Ir", "Ir", "Ir", "Ir", "Ir", "Ir", "Ir", "Ir", "Ir", "Ir", "Ir"], "cell": [[8.154992, 0.0, 0.0], [0.0, 8.154992, 0.0], [0.0, 0.0, 21.099792]], "positions": [[0.659427, 7.591371, 16.367325], [2.038793, 1.595157, 17.034311], [0.672192, 3.978995, 17.501017], [2.038793, 6.178374, 18.234864], [0.685217, 0.267263, 18.921912], [2.038793, 2.564488, 19.51329], [0.674667, 4.813675, 20.13183], [2.038793, 7.044394, 20.80508], [0.683035, 1.197535, 0.338475], [2.038793, 3.451398, 0.974737], [0.679022, 5.692661, 1.617687], [2.038793, 7.961037, 2.228045], [0.681679, 2.077782, 2.892156], [2.038793, 4.296772, 3.564865], [0.679602, 6.628345, 4.139003], [2.038793, 0.656582, 4.740309], [2.038793, 3.408785, 15.266944], [0.710763, 5.60055, 14.688966], [2.038793, 7.934464, 14.105524], [0.684129, 2.021058, 13.417036], [2.038793, 4.268954, 12.766521], [0.665437, 6.554768, 12.186837], [2.038793, 0.648521, 11.524052], [0.67619, 2.910753, 10.871036], [2.038793, 5.213208, 10.249374], [0.679354, 7.459287, 9.592462], [2.038793, 1.568347, 8.980685], [0.678503, 3.839688, 8.353275], [2.038793, 6.104706, 7.69056], [0.682187, 0.166155, 6.998506], [2.038793, 2.518241, 6.466618], [0.681326, 4.696543, 5.83108], [3.41816, 7.591371, 16.367325], [4.72822, 1.634442, 17.088717], [3.405394, 3.978995, 17.501017], [4.772134, 6.181173, 18.20804], [3.39237, 0.267263, 18.921912], [4.750611, 2.565073, 19.542913], [3.402919, 4.813675, 20.13183], [4.759728, 7.048303, 20.801653], [3.394551, 1.197535, 0.338475], [4.755189, 3.448504, 0.99025], [3.398565, 5.692661, 1.617687], [4.756838, 7.962837, 2.225585], [3.395908, 2.077782, 2.892156], [4.756934, 4.296194, 3.571721], [3.397984, 6.628345, 4.139003], [4.75744, 0.65619, 4.739778], [4.755628, 3.362551, 15.266575], [3.366823, 5.60055, 14.688966], [4.749869, 7.956739, 14.10261], [3.393458, 2.021058, 13.417036], [4.764834, 4.306614, 12.777402], [3.412149, 6.554768, 12.186837], [4.759271, 0.652787, 11.526813], [3.401397, 2.910753, 10.871036], [4.76017, 5.21834, 10.250718], [3.398233, 7.459287, 9.592462], [4.757563, 1.559642, 8.957132], [3.399084, 3.839688, 8.353275], [4.755655, 6.101129, 7.689023], [3.395399, 0.166155, 6.998506], [4.757478, 2.523299, 6.459783], [3.39626, 4.696543, 5.83108], [6.116289, 7.770968, 16.356814], [7.504358, 1.634442, 17.088717], [6.116289, 3.9283, 17.555798], [7.460445, 6.181173, 18.20804], [6.116289, 0.290104, 18.931341], [7.481967, 2.565073, 19.542913], [6.116289, 4.812249, 20.141448], [7.472851, 7.048303, 20.801653], [6.116289, 1.201719, 0.344707], [7.477389, 3.448504, 0.99025], [6.116289, 5.692311, 1.618995], [7.475741, 7.962837, 2.225585], [6.116289, 2.076916, 2.894962], [7.475645, 4.296194, 3.571721], [6.116289, 6.628716, 4.139843], [7.475138, 0.65619, 4.739778], [7.476951, 3.362551, 15.266575], [6.116289, 5.610122, 15.057297], [7.48271, 7.956739, 14.10261], [6.116289, 2.039852, 13.426344], [7.467745, 4.306614, 12.777402], [6.116289, 6.554151, 12.17839], [7.473308, 0.652787, 11.526813], [6.116289, 2.912644, 10.889533], [7.472408, 5.21834, 10.250718], [6.116289, 7.467393, 9.58121], [7.475016, 1.559642, 8.957132], [6.116289, 3.837694, 8.360211], [7.476923, 6.101129, 7.689023], [6.116289, 0.167278, 7.00736], [7.475101, 2.523299, 6.459783], [6.116289, 4.698205, 5.833514]]}, "relaxed_by_dft_angstrom": {"symbols": ["Ir", "Ir", "Ir", "Ir", "Ir", "Ir", "Ir", "Ir", "Ir", "Ir", "Ir", "Ir", "Ir", "Ir", "Ir", "Ir", "Ir", "Ir", "Ir", "Ir", "Ir", "Ir", "Ir", "Ir", "Ir", "Ir", "Ir", "Ir", "Ir", "Ir", "Ir", "Ir", "Ir", "Ir", "Ir", "Ir", "Ir", "Ir", "Ir", "Ir", "Ir", "Ir", "Ir", "Ir", "Ir", "Ir", "Ir", "Ir", "Ir", "Ir", "Ir", "Ir", "Ir", "Ir", "Ir", "Ir", "Ir", "Ir", "Ir", "Ir", "Ir", "Ir", "Ir", "Ir", "Ir", "Ir", "Ir", "Ir", "Ir", "Ir", "Ir", "Ir", "Ir", "Ir", "Ir", "Ir", "Ir", "Ir", "Ir", "Ir", "Ir", "Na", "Ir", "Ir", "Ir", "Ir", "Ir", "Ir", "Ir", "Ir", "Ir", "Ir", "Ir", "Ir", "Ir", "Ir"], "cell": [[8.154992, 0.0, 0.0], [0.0, 8.154992, 0.0], [0.0, 0.0, 21.099792]], "positions": [[0.666988, 7.588865, 16.369802], [2.038793, 1.593091, 17.027243], [0.673957, 3.969995, 17.51113], [2.038793, 6.173934, 18.234706], [0.6867, 0.268596, 18.927271], [2.038793, 2.565087, 19.510703], [0.675237, 4.812501, 20.135824], [2.038793, 7.04276, 20.801825], [0.683386, 1.197751, 0.335366], [2.038793, 3.449165, 0.97709], [0.678889, 5.692826, 1.617674], [2.038793, 7.965053, 2.226594], [0.68087, 2.080133, 2.894457], [2.038793, 4.301202, 3.564037], [0.679742, 6.629684, 4.137039], [2.038793, 0.657506, 4.73945], [2.038793, 3.416866, 15.274143], [0.710419, 5.604384, 14.683654], [2.038793, 7.934156, 14.110875], [0.682738, 2.022327, 13.421034], [2.038793, 4.263051, 12.771317], [0.662067, 6.554123, 12.185764], [2.038793, 0.646185, 11.532306], [0.680645, 2.910074, 10.871676], [2.038793, 5.215066, 10.248901], [0.677944, 7.460924, 9.596702], [2.038793, 1.566657, 8.979901], [0.679883, 3.841262, 8.354949], [2.038793, 6.107177, 7.690485], [0.683679, 0.164777, 6.995059], [2.038793, 2.519883, 6.464724], [0.680461, 4.697739, 5.830523], [3.410599, 7.588865, 16.369802], [4.729626, 1.625318, 17.068093], [3.403629, 3.969995, 17.51113], [4.768939, 6.17561, 18.209848], [3.390886, 0.268596, 18.927271], [4.751645, 2.564762, 19.538944], [3.402349, 4.812501, 20.135824], [4.762788, 7.050084, 20.800048], [3.394201, 1.197751, 0.335366], [4.755899, 3.447597, 0.988917], [3.398697, 5.692826, 1.617674], [4.756844, 7.967435, 2.226521], [3.396716, 2.080133, 2.894457], [4.758007, 4.300425, 3.567669], [3.397844, 6.629684, 4.137039], [4.756745, 0.657001, 4.741786], [4.763787, 3.372369, 15.274055], [3.367167, 5.604384, 14.683654], [4.753858, 7.955295, 14.112171], [3.394849, 2.022327, 13.421034], [4.763473, 4.298609, 12.773576], [3.415519, 6.554123, 12.185764], [4.758504, 0.657844, 11.529023], [3.396942, 2.910074, 10.871676], [4.763874, 5.219594, 10.252128], [3.399642, 7.460924, 9.596702], [4.757977, 1.559542, 8.957408], [3.397703, 3.841262, 8.354949], [4.753792, 6.103866, 7.684427], [3.393908, 0.164777, 6.995059], [4.758584, 2.525418, 6.463312], [3.397125, 4.697739, 5.830523], [6.116289, 7.734733, 16.365464], [7.502953, 1.625318, 17.068093], [6.116289, 3.933428, 17.55364], [7.463639, 6.17561, 18.209848], [6.116289, 0.295189, 18.920983], [7.480934, 2.564762, 19.538944], [6.116289, 4.808841, 20.13992], [7.469791, 7.050084, 20.800048], [6.116289, 1.200366, 0.340037], [7.476679, 3.447597, 0.988917], [6.116289, 5.69136, 1.618374], [7.475734, 7.967435, 2.226521], [6.116289, 2.07825, 2.899183], [7.474571, 4.300425, 3.567669], [6.116289, 6.628728, 4.135594], [7.475834, 0.657001, 4.741786], [7.468791, 3.372369, 15.274055], [6.116289, 5.606364, 15.023742], [7.47872, 7.955295, 14.112171], [6.116289, 2.036809, 13.435131], [7.469105, 4.298609, 12.773576], [6.116289, 6.561144, 12.180558], [7.474075, 0.657844, 11.529023], [6.116289, 2.911025, 10.888287], [7.468704, 5.219594, 10.252128], [6.116289, 7.474353, 9.580337], [7.474601, 1.559542, 8.957408], [6.116289, 3.842306, 8.364556], [7.478787, 6.103866, 7.684427], [6.116289, 0.169821, 7.011072], [7.473995, 2.525418, 6.463312], [6.116289, 4.699535, 5.835302]]}}, {"cell": "Σ9(221) tilt boundary with one Na", "site": "in place of one Ir, 0.1 Å from site 6, with like sites only 2.70 Å apart, 12 neighbours at 2.72–2.80 Å and the next at 3.74", "energy_from_the_grain_eV": -0.22, "k_mesh": [4, 4, 2], "energy_eV": -1136604.693208775, "stress_GPa": [[1.5003, -0.0, -0.0], [-0.0, 0.0742, -0.3655], [-0.0, -0.3655, -0.793]], "total_site_moment_bohr_magnetons": 0.0, "start_made_by": "relaxation in the learned potential PET-OMat", "start_angstrom": {"symbols": ["Ir", "Ir", "Ir", "Ir", "Ir", "Ir", "Ir", "Ir", "Ir", "Ir", "Na", "Ir", "Ir", "Ir", "Ir", "Ir", "Ir", "Ir", "Ir", "Ir", "Ir", "Ir", "Ir", "Ir", "Ir", "Ir", "Ir", "Ir", "Ir", "Ir", "Ir", "Ir", "Ir", "Ir", "Ir", "Ir", "Ir", "Ir", "Ir", "Ir", "Ir", "Ir", "Ir", "Ir", "Ir", "Ir", "Ir", "Ir", "Ir", "Ir", "Ir", "Ir", "Ir", "Ir", "Ir", "Ir", "Ir", "Ir", "Ir", "Ir", "Ir", "Ir", "Ir", "Ir", "Ir", "Ir", "Ir", "Ir", "Ir", "Ir", "Ir", "Ir", "Ir", "Ir", "Ir", "Ir", "Ir", "Ir", "Ir", "Ir", "Ir", "Ir", "Ir", "Ir", "Ir", "Ir", "Ir", "Ir", "Ir", "Ir", "Ir", "Ir", "Ir", "Ir", "Ir", "Ir"], "cell": [[8.154992, 0.0, 0.0], [0.0, 8.154992, 0.0], [0.0, 0.0, 21.099792]], "positions": [[0.679628, 7.54269, 16.387586], [2.037499, 1.567208, 16.992137], [0.679628, 3.910742, 17.557839], [2.041188, 6.128419, 18.234492], [0.679628, 0.238025, 18.906768], [2.038034, 2.505061, 19.515179], [0.679628, 4.753023, 20.121419], [2.047325, 7.009744, 20.780139], [0.679628, 1.135458, 0.337762], [2.053297, 3.370328, 0.969752], [0.679628, 5.633305, 1.694557], [2.04981, 7.945563, 2.225421], [0.679628, 2.061187, 2.876555], [2.054581, 4.212901, 3.631185], [0.679628, 6.661415, 4.206914], [2.052468, 0.645619, 4.744243], [2.037743, 3.482361, 15.298447], [0.679628, 5.659601, 14.672909], [2.039298, 8.005606, 14.126847], [0.679628, 2.069905, 13.443195], [2.038946, 4.3359, 12.774908], [0.679628, 6.613176, 12.166404], [2.038267, 0.710005, 11.537548], [0.679628, 2.956893, 10.884206], [2.038665, 5.257484, 10.250399], [0.679628, 7.508293, 9.600951], [2.037768, 1.604533, 8.965362], [0.679628, 3.876892, 8.354774], [2.037789, 6.147841, 7.698888], [0.679628, 0.215482, 7.01159], [2.041428, 2.555718, 6.445496], [0.679628, 4.732468, 5.834692], [3.400569, 7.543792, 16.38251], [4.757124, 1.569735, 17.020885], [3.398164, 3.905028, 17.564036], [4.757124, 6.124254, 18.241865], [3.402047, 0.239023, 18.89306], [4.757124, 2.518907, 19.521225], [3.380097, 4.765042, 20.16448], [4.757124, 7.018814, 20.808515], [3.401063, 1.134665, 0.326791], [4.757124, 3.403765, 0.981707], [3.412005, 5.642947, 1.618473], [4.757124, 7.916269, 2.229938], [3.401668, 2.047212, 2.891919], [4.757124, 4.238649, 3.585761], [3.375496, 6.593476, 4.099075], [4.757124, 0.613025, 4.751234], [4.757124, 3.478226, 15.298812], [3.397967, 5.658151, 14.673441], [4.757124, 8.001559, 14.120823], [3.398865, 2.06967, 13.444938], [4.757124, 4.335863, 12.774535], [3.397333, 6.612155, 12.166028], [4.757124, 0.708437, 11.534817], [3.397476, 2.954854, 10.885277], [4.757124, 5.258325, 10.251102], [3.39793, 7.508534, 9.601979], [4.757124, 1.604422, 8.967086], [3.398403, 3.873471, 8.361846], [4.757124, 6.148458, 7.691992], [3.398261, 0.216461, 7.019326], [4.757124, 2.548912, 6.444864], [3.404359, 4.744416, 5.853815], [6.113679, 7.543792, 16.38251], [7.476749, 1.567208, 16.992137], [6.116084, 3.905028, 17.564036], [7.47306, 6.128419, 18.234492], [6.112201, 0.239023, 18.89306], [7.476214, 2.505061, 19.515179], [6.134151, 4.765042, 20.16448], [7.466923, 7.009744, 20.780139], [6.113185, 1.134665, 0.326791], [7.460951, 3.370328, 0.969752], [6.102243, 5.642947, 1.618473], [7.464438, 7.945563, 2.225421], [6.11258, 2.047212, 2.891919], [7.459667, 4.212901, 3.631185], [6.138752, 6.593476, 4.099075], [7.46178, 0.645619, 4.744243], [7.476505, 3.482361, 15.298447], [6.116281, 5.658151, 14.673441], [7.47495, 8.005606, 14.126847], [6.115383, 2.06967, 13.444938], [7.475302, 4.3359, 12.774908], [6.116915, 6.612155, 12.166028], [7.475981, 0.710005, 11.537548], [6.116772, 2.954854, 10.885277], [7.475583, 5.257484, 10.250399], [6.116318, 7.508534, 9.601979], [7.47648, 1.604533, 8.965362], [6.115845, 3.873471, 8.361846], [7.476459, 6.147841, 7.698888], [6.115987, 0.216461, 7.019326], [7.47282, 2.555718, 6.445496], [6.109889, 4.744416, 5.853815]]}, "relaxed_by_dft_angstrom": {"symbols": ["Ir", "Ir", "Ir", "Ir", "Ir", "Ir", "Ir", "Ir", "Ir", "Ir", "Na", "Ir", "Ir", "Ir", "Ir", "Ir", "Ir", "Ir", "Ir", "Ir", "Ir", "Ir", "Ir", "Ir", "Ir", "Ir", "Ir", "Ir", "Ir", "Ir", "Ir", "Ir", "Ir", "Ir", "Ir", "Ir", "Ir", "Ir", "Ir", "Ir", "Ir", "Ir", "Ir", "Ir", "Ir", "Ir", "Ir", "Ir", "Ir", "Ir", "Ir", "Ir", "Ir", "Ir", "Ir", "Ir", "Ir", "Ir", "Ir", "Ir", "Ir", "Ir", "Ir", "Ir", "Ir", "Ir", "Ir", "Ir", "Ir", "Ir", "Ir", "Ir", "Ir", "Ir", "Ir", "Ir", "Ir", "Ir", "Ir", "Ir", "Ir", "Ir", "Ir", "Ir", "Ir", "Ir", "Ir", "Ir", "Ir", "Ir", "Ir", "Ir", "Ir", "Ir", "Ir", "Ir"], "cell": [[8.154992, 0.0, 0.0], [0.0, 8.154992, 0.0], [0.0, 0.0, 21.099792]], "positions": [[0.679628, 7.539439, 16.390902], [2.037996, 1.564407, 16.991103], [0.679628, 3.91529, 17.551713], [2.039873, 6.125674, 18.231769], [0.679628, 0.240141, 18.906415], [2.037258, 2.503147, 19.514322], [0.679628, 4.749787, 20.128481], [2.038342, 7.008208, 20.78177], [0.679628, 1.131874, 0.339759], [2.0517, 3.369502, 0.965597], [0.679628, 5.621176, 1.690696], [2.047158, 7.937575, 2.229244], [0.679628, 2.063512, 2.879717], [2.051118, 4.217868, 3.633618], [0.679628, 6.657509, 4.206395], [2.05332, 0.645228, 4.744627], [2.040387, 3.482515, 15.298491], [0.679628, 5.659501, 14.672638], [2.038727, 8.007493, 14.12895], [0.679628, 2.072169, 13.446662], [2.038731, 4.337148, 12.772751], [0.679628, 6.613854, 12.166292], [2.037859, 0.71113, 11.538279], [0.679628, 2.956678, 10.882665], [2.040144, 5.25967, 10.250427], [0.679628, 7.51126, 9.601499], [2.038058, 1.605487, 8.966815], [0.679628, 3.880703, 8.356558], [2.038192, 6.152433, 7.696526], [0.679628, 0.214351, 7.005359], [2.037953, 2.556528, 6.444771], [0.679628, 4.73642, 5.83871], [3.399914, 7.539295, 16.38362], [4.757124, 1.567998, 17.024547], [3.398105, 3.90121, 17.564972], [4.757124, 6.119517, 18.240178], [3.403887, 0.235976, 18.89307], [4.757124, 2.519714, 19.522708], [3.381774, 4.764087, 20.168683], [4.757124, 7.012963, 20.805892], [3.403378, 1.127101, 0.330427], [4.757124, 3.407951, 0.986577], [3.401714, 5.641881, 1.624067], [4.757124, 7.914286, 2.225404], [3.39773, 2.047482, 2.888706], [4.757124, 4.231586, 3.592666], [3.375875, 6.594689, 4.098215], [4.757124, 0.618739, 4.748507], [4.757124, 3.477902, 15.29711], [3.398452, 5.659708, 14.672606], [4.757124, 8.004841, 14.122054], [3.399405, 2.070505, 13.445753], [4.757124, 4.33544, 12.773701], [3.397679, 6.613991, 12.165242], [4.757124, 0.708581, 11.53432], [3.397731, 2.954976, 10.882856], [4.757124, 5.26049, 10.251417], [3.397538, 7.511098, 9.601218], [4.757124, 1.606371, 8.965504], [3.397535, 3.879181, 8.356905], [4.757124, 6.154379, 7.690349], [3.399599, 0.218451, 7.016623], [4.757124, 2.554706, 6.441144], [3.402427, 4.748068, 5.853786], [6.114334, 7.539295, 16.38362], [7.476252, 1.564407, 16.991103], [6.116143, 3.90121, 17.564972], [7.474375, 6.125674, 18.231769], [6.110361, 0.235976, 18.89307], [7.47699, 2.503147, 19.514322], [6.132474, 4.764087, 20.168683], [7.475906, 7.008208, 20.78177], [6.11087, 1.127101, 0.330427], [7.462548, 3.369502, 0.965597], [6.112534, 5.641881, 1.624067], [7.46709, 7.937575, 2.229244], [6.116518, 2.047482, 2.888706], [7.46313, 4.217868, 3.633618], [6.138373, 6.594689, 4.098215], [7.460928, 0.645228, 4.744627], [7.473861, 3.482515, 15.298491], [6.115796, 5.659708, 14.672606], [7.475521, 8.007493, 14.12895], [6.114843, 2.070505, 13.445753], [7.475517, 4.337148, 12.772751], [6.116569, 6.613991, 12.165242], [7.476389, 0.71113, 11.538279], [6.116517, 2.954976, 10.882856], [7.474104, 5.25967, 10.250427], [6.11671, 7.511098, 9.601218], [7.47619, 1.605487, 8.966815], [6.116713, 3.879181, 8.356905], [7.476056, 6.152433, 7.696526], [6.114649, 0.218451, 7.016623], [7.476295, 2.556528, 6.444771], [6.111821, 4.748068, 5.853786]]}}, {"cell": "Σ9(221) tilt boundary with one Na", "site": "in place of one Ir, 0.3 Å from site 4, with like sites only 2.72 Å apart, 11 neighbours at 2.67–2.96 Å and the next at 3.58", "energy_from_the_grain_eV": -0.192, "k_mesh": [4, 4, 2], "energy_eV": -1136604.6653050834, "stress_GPa": [[1.0022, -0.0, -0.0], [-0.0, -0.707, 0.0148], [-0.0, 0.0148, -0.6256]], "total_site_moment_bohr_magnetons": 0.0, "start_made_by": "relaxation in the learned potential PET-OMat", "start_angstrom": {"symbols": ["Ir", "Ir", "Ir", "Ir", "Ir", "Ir", "Ir", "Ir", "Ir", "Ir", "Ir", "Ir", "Ir", "Ir", "Ir", "Ir", "Ir", "Ir", "Ir", "Ir", "Ir", "Ir", "Ir", "Ir", "Ir", "Ir", "Ir", "Ir", "Na", "Ir", "Ir", "Ir", "Ir", "Ir", "Ir", "Ir", "Ir", "Ir", "Ir", "Ir", "Ir", "Ir", "Ir", "Ir", "Ir", "Ir", "Ir", "Ir", "Ir", "Ir", "Ir", "Ir", "Ir", "Ir", "Ir", "Ir", "Ir", "Ir", "Ir", "Ir", "Ir", "Ir", "Ir", "Ir", "Ir", "Ir", "Ir", "Ir", "Ir", "Ir", "Ir", "Ir", "Ir", "Ir", "Ir", "Ir", "Ir", "Ir", "Ir", "Ir", "Ir", "Ir", "Ir", "Ir", "Ir", "Ir", "Ir", "Ir", "Ir", "Ir", "Ir", "Ir", "Ir", "Ir", "Ir", "Ir"], "cell": [[8.154992, 0.0, 0.0], [0.0, 8.154992, 0.0], [0.0, 0.0, 21.099792]], "positions": [[0.680658, 7.553925, 16.393495], [2.038793, 1.579656, 17.005876], [0.679975, 3.921127, 17.561201], [2.038793, 6.144063, 18.247112], [0.680137, 0.258134, 18.910398], [2.038793, 2.529205, 19.518948], [0.679949, 4.779603, 20.150619], [2.038793, 7.032602, 20.802882], [0.680869, 1.171718, 0.340441], [2.038793, 3.421023, 0.989123], [0.682499, 5.681781, 1.611067], [2.038793, 7.942756, 2.246081], [0.681079, 2.055344, 2.898423], [2.038793, 4.28631, 3.554477], [0.681202, 6.611145, 4.158933], [2.038793, 0.634467, 4.778755], [2.038793, 3.473435, 15.293841], [0.679021, 5.653425, 14.689934], [2.038793, 7.989294, 14.126082], [0.680461, 2.054513, 13.45277], [2.038793, 4.323014, 12.788566], [0.682242, 6.59761, 12.167012], [2.038793, 0.690328, 11.535237], [0.681629, 2.944304, 10.894229], [2.038793, 5.242481, 10.245979], [0.67889, 7.477229, 9.595705], [2.038793, 1.566772, 8.977571], [0.677586, 3.85629, 8.365254], [2.038793, 6.180335, 7.4291], [0.63955, 0.275133, 7.048062], [2.038793, 2.536751, 6.496685], [0.648819, 4.599799, 5.775728], [3.396928, 7.553925, 16.393495], [4.757463, 1.577588, 17.004549], [3.397611, 3.921127, 17.561201], [4.756883, 6.143015, 18.245525], [3.39745, 0.258134, 18.910398], [4.756692, 2.527883, 19.519388], [3.397637, 4.779603, 20.150619], [4.757533, 7.030776, 20.79929], [3.396718, 1.171718, 0.340441], [4.755691, 3.418319, 0.986078], [3.395087, 5.681781, 1.611067], [4.754854, 7.942337, 2.231939], [3.396507, 2.055344, 2.898423], [4.7675, 4.296604, 3.533158], [3.396385, 6.611145, 4.158933], [4.75705, 0.643771, 4.747876], [4.760443, 3.471946, 15.296991], [3.398565, 5.653425, 14.689934], [4.755971, 7.990848, 14.13372], [3.397126, 2.054513, 13.45277], [4.755166, 4.331207, 12.782396], [3.395344, 6.59761, 12.167012], [4.756138, 0.689852, 11.544637], [3.395957, 2.944304, 10.894229], [4.73826, 5.247552, 10.241828], [3.398696, 7.477229, 9.595705], [4.762233, 1.58401, 8.995005], [3.4, 3.85629, 8.365254], [4.791659, 6.100074, 7.70194], [3.438037, 0.275133, 7.048062], [4.782055, 2.514554, 6.488177], [3.428768, 4.599799, 5.775728], [6.116289, 7.552042, 16.392928], [7.475115, 1.577588, 17.004549], [6.116289, 3.920665, 17.562376], [7.475695, 6.143015, 18.245525], [6.116289, 0.256703, 18.910721], [7.475887, 2.527883, 19.519388], [6.116289, 4.77913, 20.150902], [7.475045, 7.030776, 20.79929], [6.116289, 1.171168, 0.338647], [7.476887, 3.418319, 0.986078], [6.116289, 5.679036, 1.615243], [7.477724, 7.942337, 2.231939], [6.116289, 2.057959, 2.894818], [7.465078, 4.296604, 3.533158], [6.116289, 6.61598, 4.144868], [7.475528, 0.643771, 4.747876], [7.472135, 3.471946, 15.296991], [6.116289, 5.652559, 14.681555], [7.476607, 7.990848, 14.13372], [6.116289, 2.050112, 13.429083], [7.477412, 4.331207, 12.782396], [6.116289, 6.598874, 12.170579], [7.47644, 0.689852, 11.544637], [6.116289, 2.949538, 10.90182], [7.494319, 5.247552, 10.241828], [6.116289, 7.499951, 9.590447], [7.470345, 1.58401, 8.995005], [6.116289, 3.859295, 8.379463], [7.44092, 6.100074, 7.70194], [6.116289, 0.148337, 6.99232], [7.450524, 2.514554, 6.488177], [6.116289, 4.67588, 5.834538]]}, "relaxed_by_dft_angstrom": {"symbols": ["Ir", "Ir", "Ir", "Ir", "Ir", "Ir", "Ir", "Ir", "Ir", "Ir", "Ir", "Ir", "Ir", "Ir", "Ir", "Ir", "Ir", "Ir", "Ir", "Ir", "Ir", "Ir", "Ir", "Ir", "Ir", "Ir", "Ir", "Ir", "Na", "Ir", "Ir", "Ir", "Ir", "Ir", "Ir", "Ir", "Ir", "Ir", "Ir", "Ir", "Ir", "Ir", "Ir", "Ir", "Ir", "Ir", "Ir", "Ir", "Ir", "Ir", "Ir", "Ir", "Ir", "Ir", "Ir", "Ir", "Ir", "Ir", "Ir", "Ir", "Ir", "Ir", "Ir", "Ir", "Ir", "Ir", "Ir", "Ir", "Ir", "Ir", "Ir", "Ir", "Ir", "Ir", "Ir", "Ir", "Ir", "Ir", "Ir", "Ir", "Ir", "Ir", "Ir", "Ir", "Ir", "Ir", "Ir", "Ir", "Ir", "Ir", "Ir", "Ir", "Ir", "Ir", "Ir", "Ir"], "cell": [[8.154992, 0.0, 0.0], [0.0, 8.154992, 0.0], [0.0, 0.0, 21.099792]], "positions": [[0.681313, 7.55739, 16.393026], [2.038793, 1.58161, 17.013096], [0.677908, 3.925811, 17.556429], [2.038793, 6.142171, 18.245307], [0.681859, 0.25531, 18.911994], [2.038793, 2.532606, 19.520803], [0.679512, 4.778942, 20.152849], [2.038793, 7.029896, 20.805492], [0.681052, 1.171696, 0.338278], [2.038793, 3.4186, 0.99194], [0.683565, 5.679015, 1.616007], [2.038793, 7.94801, 2.242981], [0.679976, 2.052838, 2.903429], [2.038793, 4.277152, 3.564139], [0.679891, 6.609791, 4.15634], [2.038793, 0.632324, 4.771765], [2.038793, 3.466391, 15.29243], [0.678229, 5.648054, 14.693736], [2.038793, 7.975235, 14.116552], [0.68006, 2.050192, 13.455865], [2.038793, 4.316684, 12.798477], [0.684303, 6.597015, 12.164038], [2.038793, 0.693155, 11.536326], [0.682631, 2.944304, 10.888032], [2.038793, 5.240897, 10.250395], [0.68285, 7.474085, 9.58755], [2.038793, 1.560166, 8.972007], [0.681289, 3.857628, 8.362278], [2.038793, 6.190116, 7.441767], [0.648975, 0.281117, 7.037673], [2.038793, 2.546061, 6.482454], [0.651525, 4.617863, 5.786968], [3.396273, 7.55739, 16.393026], [4.756437, 1.57809, 17.009803], [3.399679, 3.925811, 17.556429], [4.755616, 6.141544, 18.24463], [3.395728, 0.25531, 18.911994], [4.756361, 2.529102, 19.520362], [3.398075, 4.778942, 20.152849], [4.758064, 7.027655, 20.802132], [3.396534, 1.171696, 0.338278], [4.754977, 3.416487, 0.98887], [3.394021, 5.679015, 1.616007], [4.756657, 7.947045, 2.228531], [3.39761, 2.052838, 2.903429], [4.762392, 4.295897, 3.540323], [3.397695, 6.609791, 4.15634], [4.757172, 0.638936, 4.750961], [4.763809, 3.465352, 15.294458], [3.399357, 5.648054, 14.693736], [4.754691, 7.986279, 14.133761], [3.397526, 2.050192, 13.455865], [4.753965, 4.329208, 12.779985], [3.393284, 6.597015, 12.164038], [4.758371, 0.691046, 11.548782], [3.394956, 2.944304, 10.888032], [4.738408, 5.249916, 10.23525], [3.394736, 7.474085, 9.58755], [4.763373, 1.582441, 8.99815], [3.396297, 3.857628, 8.362278], [4.796639, 6.106248, 7.699428], [3.428611, 0.281117, 7.037673], [4.780395, 2.517696, 6.487667], [3.426061, 4.617863, 5.786968], [6.116289, 7.55122, 16.394318], [7.476141, 1.57809, 17.009803], [6.116289, 3.922388, 17.560211], [7.476963, 6.141544, 18.24463], [6.116289, 0.253385, 18.913172], [7.476217, 2.529102, 19.520362], [6.116289, 4.780307, 20.15224], [7.474514, 7.027655, 20.802132], [6.116289, 1.174988, 0.335763], [7.477601, 3.416487, 0.98887], [6.116289, 5.671092, 1.621369], [7.475921, 7.947045, 2.228531], [6.116289, 2.057457, 2.899831], [7.470186, 4.295897, 3.540323], [6.116289, 6.619535, 4.141105], [7.475406, 0.638936, 4.750961], [7.468769, 3.465352, 15.294458], [6.116289, 5.650285, 14.678563], [7.477888, 7.986279, 14.133761], [6.116289, 2.046209, 13.430296], [7.478613, 4.329208, 12.779985], [6.116289, 6.596209, 12.168206], [7.474208, 0.691046, 11.548782], [6.116289, 2.95605, 10.89788], [7.49417, 5.249916, 10.23525], [6.116289, 7.507328, 9.586511], [7.469205, 1.582441, 8.99815], [6.116289, 3.861562, 8.370394], [7.43594, 6.106248, 7.699428], [6.116289, 0.149115, 6.992166], [7.452183, 2.517696, 6.487667], [6.116289, 4.686366, 5.835032]]}}, {"cell": "clean Σ5(100) twist boundary", "k_mesh": [4, 4, 2], "energy_eV": -1194859.4701847893, "stress_GPa": [[1.1588, 0.0, -0.0], [0.0, 1.1588, -0.0], [-0.0, -0.0, -0.0754]], "total_site_moment_bohr_magnetons": 0.0, "start_made_by": "relaxation in the learned potential PET-OMat", "start_angstrom": {"symbols": ["Ir", "Ir", "Ir", "Ir", "Ir", "Ir", "Ir", "Ir", "Ir", "Ir", "Ir", "Ir", "Ir", "Ir", "Ir", "Ir", "Ir", "Ir", "Ir", "Ir", "Ir", "Ir", "Ir", "Ir", "Ir", "Ir", "Ir", "Ir", "Ir", "Ir", "Ir", "Ir", "Ir", "Ir", "Ir", "Ir", "Ir", "Ir", "Ir", "Ir", "Ir", "Ir", "Ir", "Ir", "Ir", "Ir", "Ir", "Ir", "Ir", "Ir", "Ir", "Ir", "Ir", "Ir", "Ir", "Ir", "Ir", "Ir", "Ir", "Ir", "Ir", "Ir", "Ir", "Ir", "Ir", "Ir", "Ir", "Ir", "Ir", "Ir", "Ir", "Ir", "Ir", "Ir", "Ir", "Ir", "Ir", "Ir", "Ir", "Ir", "Ir", "Ir", "Ir", "Ir", "Ir", "Ir", "Ir", "Ir", "Ir", "Ir", "Ir", "Ir", "Ir", "Ir", "Ir", "Ir", "Ir", "Ir", "Ir", "Ir"], "cell": [[8.154992, -2.718331, 0.0], [2.718331, 8.154992, 0.0], [0.0, 0.0, 19.742347]], "positions": [[7.869283, 2.595822, 15.988412], [2.447901, 2.577723, 15.988412], [2.449311, 5.312743, 15.67118], [10.605713, 5.329432, 15.988412], [7.902661, -0.125328, 15.988412], [9.24627, 3.935602, 17.812352], [3.807344, 3.971553, 17.812352], [6.508831, 1.234114, 17.812352], [1.090146, 1.235247, 17.849702], [9.263113, 1.236379, 17.812352], [10.581943, 5.308382, 0.010557], [7.881611, -0.101558, 0.010557], [7.890333, 2.572052, 0.010557], [2.471671, 2.598773, 0.010557], [2.449311, 5.312743, 0.010557], [1.090146, 1.235247, 1.913758], [9.263113, 1.236379, 1.951109], [9.24627, 3.935602, 1.951109], [3.807344, 3.971553, 1.951109], [6.508831, 1.234114, 1.951109], [2.447901, 2.577723, 3.775049], [2.449311, 5.312743, 4.09228], [5.169051, 2.611102, 3.775049], [7.902661, -0.125328, 3.775049], [7.869283, 2.595822, 3.775049], [8.715669, 2.313693, 13.646222], [2.73003, 3.424109, 13.646222], [10.323584, 4.483046, 13.646222], [7.056275, 0.1568, 13.646222], [1.090146, 1.235247, 13.963454], [2.449311, 5.312743, 11.784931], [4.635667, 3.695446, 11.822282], [6.784939, 2.062438, 11.822282], [8.987006, 0.408056, 11.822282], [8.417947, 4.211709, 11.822282], [7.087378, 0.163186, 9.88173], [1.090146, 1.235247, 9.88173], [8.684567, 2.307308, 9.88173], [2.736415, 3.393007, 9.88173], [10.317198, 4.514148, 9.88173], [8.987006, 0.408056, 7.941179], [2.981285, 1.493379, 7.941179], [2.449311, 5.312743, 7.978529], [4.635667, 3.695446, 7.941179], [6.784939, 2.062438, 7.941179], [2.73003, 3.424109, 6.117239], [10.323584, 4.483046, 6.117239], [7.056275, 0.1568, 6.117239], [1.090146, 1.235247, 5.800007], [8.715669, 2.313693, 6.117239], [2.432621, -0.122508, 15.988412], [7.884562, 5.296053, 15.988412], [5.167641, -0.123918, 15.67118], [5.169051, 2.611102, 15.988412], [5.184331, 5.311333, 15.988412], [3.809609, 1.217271, 17.812352], [6.525674, -1.465108, 17.812352], [3.7905, 6.670776, 17.812352], [6.526807, 3.953578, 17.849702], [6.544783, 6.673041, 17.812352], [5.145281, 2.590051, 0.010557], [5.163281, 5.335103, 0.010557], [2.453672, -0.146278, 0.010557], [7.908332, 5.317104, 0.010557], [5.167641, -0.123918, 0.010557], [6.526807, 3.953578, 1.913758], [6.544783, 6.673041, 1.951109], [3.809609, 1.217271, 1.951109], [6.525674, -1.465108, 1.951109], [3.7905, 6.670776, 1.951109], [7.884562, 5.296053, 3.775049], [5.167641, -0.123918, 4.09228], [10.605713, 5.329432, 3.775049], [5.184331, 5.311333, 3.775049], [2.432621, -0.122508, 3.775049], [3.279008, -0.404637, 13.646222], [8.166691, 6.14244, 13.646222], [4.886923, 1.764716, 13.646222], [4.337945, 5.593462, 13.646222], [6.526807, 3.953578, 13.963454], [5.167641, -0.123918, 11.784931], [7.353997, -1.741215, 11.822282], [4.066608, 7.499099, 11.822282], [6.268675, 5.844717, 11.822282], [2.981285, 1.493379, 11.822282], [4.369047, 5.599847, 9.88173], [6.526807, 3.953578, 9.88173], [3.247905, -0.411023, 9.88173], [8.173077, 6.111337, 9.88173], [4.880537, 1.795818, 9.88173], [6.268675, 5.844717, 7.941179], [8.417947, 4.211709, 7.941179], [5.167641, -0.123918, 7.978529], [7.353997, -1.741215, 7.941179], [4.066608, 7.499099, 7.941179], [8.166691, 6.14244, 6.117239], [4.886923, 1.764716, 6.117239], [4.337945, 5.593462, 6.117239], [6.526807, 3.953578, 5.800007], [3.279008, -0.404637, 6.117239]]}, "relaxed_by_dft_angstrom": {"symbols": ["Ir", "Ir", "Ir", "Ir", "Ir", "Ir", "Ir", "Ir", "Ir", "Ir", "Ir", "Ir", "Ir", "Ir", "Ir", "Ir", "Ir", "Ir", "Ir", "Ir", "Ir", "Ir", "Ir", "Ir", "Ir", "Ir", "Ir", "Ir", "Ir", "Ir", "Ir", "Ir", "Ir", "Ir", "Ir", "Ir", "Ir", "Ir", "Ir", "Ir", "Ir", "Ir", "Ir", "Ir", "Ir", "Ir", "Ir", "Ir", "Ir", "Ir", "Ir", "Ir", "Ir", "Ir", "Ir", "Ir", "Ir", "Ir", "Ir", "Ir", "Ir", "Ir", "Ir", "Ir", "Ir", "Ir", "Ir", "Ir", "Ir", "Ir", "Ir", "Ir", "Ir", "Ir", "Ir", "Ir", "Ir", "Ir", "Ir", "Ir", "Ir", "Ir", "Ir", "Ir", "Ir", "Ir", "Ir", "Ir", "Ir", "Ir", "Ir", "Ir", "Ir", "Ir", "Ir", "Ir", "Ir", "Ir", "Ir", "Ir"], "cell": [[8.154992, -2.718331, 0.0], [2.718331, 8.154992, 0.0], [0.0, 0.0, 19.742347]], "positions": [[7.865153, 2.603709, 15.983726], [2.440014, 2.573593, 15.983726], [2.449311, 5.312743, 15.682297], [10.6136, 5.333562, 15.983726], [7.906791, -0.133215, 15.983726], [9.245065, 3.939714, 17.816156], [3.808549, 3.967441, 17.816156], [6.512943, 1.235319, 17.816156], [1.090145, 1.235247, 17.852716], [9.259001, 1.235174, 17.816156], [10.582597, 5.306765, 0.010557], [7.879994, -0.102212, 0.010557], [7.89195, 2.572706, 0.010557], [2.471017, 2.60039, 0.010557], [2.449311, 5.312743, 0.010557], [1.090145, 1.235247, 1.910745], [9.259001, 1.235174, 1.947305], [9.245065, 3.939714, 1.947305], [3.808549, 3.967441, 1.947305], [6.512943, 1.235319, 1.947305], [2.440014, 2.573593, 3.779735], [2.449311, 5.312743, 4.081163], [5.176938, 2.615231, 3.779735], [7.906791, -0.133215, 3.779735], [7.865153, 2.603709, 3.779735], [8.723705, 2.317525, 13.650908], [2.726198, 3.432145, 13.650908], [10.327416, 4.47501, 13.650908], [7.04824, 0.152968, 13.650908], [1.090145, 1.235247, 13.952337], [2.449311, 5.312743, 11.781919], [4.632236, 3.692879, 11.818478], [6.787506, 2.059006, 11.818478], [8.984439, 0.411487, 11.818478], [8.421378, 4.214276, 11.818478], [7.088279, 0.161693, 9.88173], [1.090145, 1.235247, 9.88173], [8.683665, 2.308801, 9.88173], [2.734922, 3.392105, 9.88173], [10.318692, 4.51505, 9.88173], [8.984439, 0.411487, 7.944983], [2.984717, 1.495946, 7.944983], [2.449311, 5.312743, 7.981542], [4.632236, 3.692879, 7.944983], [6.787506, 2.059006, 7.944983], [2.726198, 3.432145, 6.112553], [10.327416, 4.47501, 6.112553], [7.04824, 0.152968, 6.112553], [1.090145, 1.235247, 5.811124], [8.723705, 2.317525, 6.112553], [2.428492, -0.114621, 15.983726], [7.876675, 5.291924, 15.983726], [5.167641, -0.123918, 15.682297], [5.176938, 2.615231, 15.983726], [5.188461, 5.303446, 15.983726], [3.808404, 1.221383, 17.816156], [6.526879, -1.46922, 17.816156], [3.794613, 6.671981, 17.816156], [6.526807, 3.953578, 17.852716], [6.540671, 6.671836, 17.816156], [5.145935, 2.588434, 0.010557], [5.161664, 5.334449, 0.010557], [2.455289, -0.145625, 0.010557], [7.907679, 5.318721, 0.010557], [5.167641, -0.123918, 0.010557], [6.526807, 3.953578, 1.910745], [6.540671, 6.671836, 1.947305], [3.808404, 1.221383, 1.947305], [6.526879, -1.46922, 1.947305], [3.794613, 6.671981, 1.947305], [7.876675, 5.291924, 3.779735], [5.167641, -0.123918, 4.081163], [10.6136, 5.333562, 3.779735], [5.188461, 5.303446, 3.779735], [2.428492, -0.114621, 3.779735], [3.287043, -0.400805, 13.650908], [8.162859, 6.150475, 13.650908], [4.890755, 1.75668, 13.650908], [4.329909, 5.58963, 13.650908], [6.526807, 3.953578, 13.952337], [5.167641, -0.123918, 11.781919], [7.350566, -1.743783, 11.818478], [4.069175, 7.495668, 11.818478], [6.266108, 5.848149, 11.818478], [2.984717, 1.495946, 11.818478], [4.369949, 5.598354, 9.88173], [6.526807, 3.953578, 9.88173], [3.247004, -0.40953, 9.88173], [8.171584, 6.110436, 9.88173], [4.88203, 1.796719, 9.88173], [6.266108, 5.848149, 7.944983], [8.421378, 4.214276, 7.944983], [5.167641, -0.123918, 7.981542], [7.350566, -1.743783, 7.944983], [4.069175, 7.495668, 7.944983], [8.162859, 6.150475, 6.112553], [4.890755, 1.75668, 6.112553], [4.329909, 5.58963, 6.112553], [6.526807, 3.953578, 5.811124], [3.287043, -0.400805, 6.112553]]}}, {"cell": "Σ5(100) twist boundary with one Na", "site": "in place of one Ir, 0.0 Å from site 2, 12 neighbours at 2.80–2.86 Å and the next at 3.82", "energy_from_the_grain_eV": -0.826, "k_mesh": [4, 4, 2], "energy_eV": -1184398.7393498146, "stress_GPa": [[0.5257, 0.0, -0.0], [0.0, 0.5257, -0.0], [-0.0, -0.0, -0.5358]], "total_site_moment_bohr_magnetons": 0.0, "start_made_by": "relaxation in the learned potential PET-OMat", "start_angstrom": {"symbols": ["Ir", "Ir", "Ir", "Ir", "Ir", "Ir", "Ir", "Ir", "Ir", "Ir", "Ir", "Ir", "Ir", "Ir", "Ir", "Ir", "Ir", "Ir", "Ir", "Ir", "Ir", "Ir", "Ir", "Ir", "Ir", "Ir", "Ir", "Ir", "Ir", "Ir", "Ir", "Ir", "Ir", "Ir", "Ir", "Ir", "Ir", "Ir", "Ir", "Ir", "Ir", "Ir", "Ir", "Ir", "Ir", "Ir", "Ir", "Ir", "Na", "Ir", "Ir", "Ir", "Ir", "Ir", "Ir", "Ir", "Ir", "Ir", "Ir", "Ir", "Ir", "Ir", "Ir", "Ir", "Ir", "Ir", "Ir", "Ir", "Ir", "Ir", "Ir", "Ir", "Ir", "Ir", "Ir", "Ir", "Ir", "Ir", "Ir", "Ir", "Ir", "Ir", "Ir", "Ir", "Ir", "Ir", "Ir", "Ir", "Ir", "Ir", "Ir", "Ir", "Ir", "Ir", "Ir", "Ir", "Ir", "Ir", "Ir", "Ir"], "cell": [[8.154992, -2.718331, 0.0], [2.718331, 8.154992, 0.0], [0.0, 0.0, 19.742347]], "positions": [[7.86738, 2.608086, 15.988943], [2.440951, 2.575465, 15.987589], [2.450028, 5.316212, 15.68672], [10.614097, 5.338627, 15.987589], [7.909105, -0.129526, 15.987589], [9.246876, 3.944794, 17.819083], [3.808173, 3.969299, 17.819083], [6.515271, 1.237694, 17.819083], [1.090863, 1.238716, 17.856165], [9.259676, 1.237605, 17.820235], [10.584, 5.313889, 0.016367], [7.884367, -0.099429, 0.016367], [7.898512, 2.581614, 0.010877], [2.471049, 2.600203, 0.016367], [2.450028, 5.316212, 0.006798], [1.090863, 1.238716, 1.948614], [9.261805, 1.242547, 1.953962], [9.231933, 3.936588, 1.932842], [3.823116, 3.977504, 1.932842], [6.507066, 1.252638, 1.932842], [2.453997, 2.60457, 3.755798], [2.450028, 5.316212, 4.090746], [5.18118, 2.617438, 3.78361], [7.88, -0.116481, 3.755798], [7.867131, 2.610703, 3.78361], [8.723963, 2.317806, 13.658304], [2.726535, 3.436841, 13.657504], [10.328514, 4.477251, 13.657504], [7.04773, 0.156056, 13.657504], [1.090863, 1.238716, 13.955235], [2.450028, 5.316212, 11.789903], [4.630489, 3.701024, 11.827684], [6.783547, 2.060011, 11.827684], [8.984838, 0.415053, 11.825295], [8.424559, 4.213069, 11.827684], [7.094897, 0.164879, 9.888862], [1.090863, 1.238716, 9.874711], [8.683363, 2.323957, 9.900193], [2.735357, 3.389672, 9.888862], [10.319692, 4.52442, 9.888862], [8.985546, 0.424033, 7.962347], [2.994512, 1.499026, 7.962347], [2.450028, 5.316212, 7.993762], [4.632382, 3.700921, 7.959792], [6.783651, 2.061904, 7.959792], [2.767356, 3.463233, 6.104066], [10.287692, 4.450859, 6.104066], [7.021338, 0.196877, 6.104066], [1.090863, 1.238716, 5.819338], [8.718108, 2.29527, 6.122928], [2.427613, -0.111372, 15.987589], [7.876483, 5.296902, 15.988943], [5.168359, -0.12045, 15.68672], [5.178564, 2.61719, 15.988943], [5.187668, 5.306007, 15.988943], [3.808083, 1.224895, 17.820235], [6.528634, -1.465794, 17.820235], [3.795372, 6.676487, 17.820235], [6.527524, 3.957046, 17.851007], [6.539777, 6.676398, 17.819083], [5.152092, 2.586058, 0.010877], [5.156537, 5.332477, 0.010877], [2.45235, -0.141471, 0.016367], [7.902956, 5.328035, 0.010877], [5.168359, -0.12045, 0.006798], [6.527524, 3.957046, 1.91017], [6.547982, 6.661455, 1.932842], [3.813024, 1.222765, 1.953962], [6.523693, -1.463664, 1.953962], [3.793243, 6.671546, 1.953962], [7.873867, 5.296654, 3.78361], [5.168359, -0.12045, 4.090746], [10.601051, 5.309523, 3.755798], [5.187917, 5.30339, 3.78361], [2.456718, -0.124417, 3.755798], [3.288988, -0.396955, 13.657504], [8.166764, 6.153485, 13.658304], [4.888285, 1.760607, 13.658304], [4.331085, 5.596287, 13.658304], [6.527524, 3.957046, 13.96032], [5.168359, -0.12045, 11.789903], [7.351187, -1.740633, 11.825295], [4.070211, 7.49904, 11.825295], [6.271501, 5.854081, 11.827684], [2.985531, 1.499733, 11.825295], [4.371685, 5.590135, 9.900193], [6.527524, 3.957046, 9.903246], [3.24182, -0.405779, 9.888862], [8.160614, 6.112886, 9.900193], [4.894434, 1.801206, 9.900193], [6.271397, 5.852188, 7.959792], [8.422666, 4.213172, 7.959792], [5.168359, -0.12045, 7.993762], [7.342206, -1.739925, 7.962347], [4.069503, 7.49006, 7.962347], [8.1893, 6.14763, 6.122928], [4.865748, 1.766462, 6.122928], [4.33694, 5.618823, 6.122928], [6.527524, 3.957046, 5.815742], [3.31538, -0.437776, 6.104066]]}, "relaxed_by_dft_angstrom": {"symbols": ["Ir", "Ir", "Ir", "Ir", "Ir", "Ir", "Ir", "Ir", "Ir", "Ir", "Ir", "Ir", "Ir", "Ir", "Ir", "Ir", "Ir", "Ir", "Ir", "Ir", "Ir", "Ir", "Ir", "Ir", "Ir", "Ir", "Ir", "Ir", "Ir", "Ir", "Ir", "Ir", "Ir", "Ir", "Ir", "Ir", "Ir", "Ir", "Ir", "Ir", "Ir", "Ir", "Ir", "Ir", "Ir", "Ir", "Ir", "Ir", "Na", "Ir", "Ir", "Ir", "Ir", "Ir", "Ir", "Ir", "Ir", "Ir", "Ir", "Ir", "Ir", "Ir", "Ir", "Ir", "Ir", "Ir", "Ir", "Ir", "Ir", "Ir", "Ir", "Ir", "Ir", "Ir", "Ir", "Ir", "Ir", "Ir", "Ir", "Ir", "Ir", "Ir", "Ir", "Ir", "Ir", "Ir", "Ir", "Ir", "Ir", "Ir", "Ir", "Ir", "Ir", "Ir", "Ir", "Ir", "Ir", "Ir", "Ir", "Ir"], "cell": [[8.154992, -2.718331, 0.0], [2.718331, 8.154992, 0.0], [0.0, 0.0, 19.742347]], "positions": [[7.869291, 2.607892, 15.990988], [2.442055, 2.575609, 15.986933], [2.450028, 5.316212, 15.685647], [10.612993, 5.338484, 15.986933], [7.908962, -0.128423, 15.986933], [9.247625, 3.946129, 17.819683], [3.807424, 3.967963, 17.819683], [6.516607, 1.236946, 17.819683], [1.090863, 1.238716, 17.856664], [9.259682, 1.237912, 17.820682], [10.583814, 5.313767, 0.015844], [7.884245, -0.099244, 0.015844], [7.895453, 2.580263, 0.012678], [2.471234, 2.600325, 0.015844], [2.450028, 5.316212, 0.009373], [1.090863, 1.238716, 1.949281], [9.262882, 1.243249, 1.955475], [9.233388, 3.93703, 1.936879], [3.821661, 3.977063, 1.936879], [6.507508, 1.251183, 1.936879], [2.455674, 2.601672, 3.760253], [2.450028, 5.316212, 4.082998], [5.178818, 2.617632, 3.786985], [7.882899, -0.114804, 3.760253], [7.866938, 2.60834, 3.786985], [8.723144, 2.319972, 13.657493], [2.727004, 3.437388, 13.655582], [10.328045, 4.476704, 13.655582], [7.047182, 0.156526, 13.655582], [1.090863, 1.238716, 13.954911], [2.450028, 5.316212, 11.787756], [4.632288, 3.699949, 11.825935], [6.784622, 2.06181, 11.825935], [8.983409, 0.416032, 11.823989], [8.42276, 4.214144, 11.825935], [7.094442, 0.16526, 9.887545], [1.090863, 1.238716, 9.881145], [8.684057, 2.326814, 9.896664], [2.735738, 3.390128, 9.887545], [10.31931, 4.523964, 9.887545], [8.990798, 0.419218, 7.961479], [2.989696, 1.493772, 7.961479], [2.450028, 5.316212, 7.985212], [4.626165, 3.704057, 7.955123], [6.780513, 2.055687, 7.955123], [2.766303, 3.462644, 6.098833], [10.288745, 4.451449, 6.098833], [7.021927, 0.195825, 6.098833], [1.090863, 1.238716, 5.833848], [8.713296, 2.287988, 6.125513], [2.427756, -0.112477, 15.986933], [7.876679, 5.298813, 15.990988], [5.168359, -0.12045, 15.685647], [5.17837, 2.61528, 15.990988], [5.185758, 5.306201, 15.990988], [3.80839, 1.224888, 17.820682], [6.528328, -1.465788, 17.820682], [3.795366, 6.676181, 17.820682], [6.527524, 3.957046, 17.851034], [6.538441, 6.677147, 17.819683], [5.150741, 2.589117, 0.012678], [5.159595, 5.33383, 0.012678], [2.452472, -0.141656, 0.015844], [7.904307, 5.324975, 0.012678], [5.168359, -0.12045, 0.009373], [6.527524, 3.957046, 1.91448], [6.547541, 6.66291, 1.936879], [3.813727, 1.221688, 1.955475], [6.52299, -1.462587, 1.955475], [3.792166, 6.670843, 1.955475], [7.87623, 5.29646, 3.786985], [5.168359, -0.12045, 4.082998], [10.599374, 5.312421, 3.760253], [5.18811, 5.305752, 3.786985], [2.453818, -0.126096, 3.760253], [3.289535, -0.397425, 13.655582], [8.164598, 6.152666, 13.657493], [4.89045, 1.761427, 13.657493], [4.331905, 5.59412, 13.657493], [6.527524, 3.957046, 13.964844], [5.168359, -0.12045, 11.787756], [7.350207, -1.742061, 11.823989], [4.07164, 7.49806, 11.823989], [6.270426, 5.852282, 11.825935], [2.98651, 1.501162, 11.823989], [4.370992, 5.587278, 9.896664], [6.527524, 3.957046, 9.901479], [3.242275, -0.40616, 9.887545], [8.157756, 6.113579, 9.896664], [4.897292, 1.800514, 9.896664], [6.274535, 5.858405, 7.955123], [8.428883, 4.210035, 7.955123], [5.168359, -0.12045, 7.985212], [7.347021, -1.734672, 7.961479], [4.06425, 7.494874, 7.961479], [8.196582, 6.142818, 6.125513], [4.858466, 1.771274, 6.125513], [4.341752, 5.626105, 6.125513], [6.527524, 3.957046, 5.827636], [3.314791, -0.436725, 6.098833]]}}], "run_times": ["r²SCAN equation of state in the DFT code (1 atoms): 7 s on 16 vCPUs (AMD EPYC).", "vibrations with the learned potential PET-OMat (108 atoms): 88 s on 16 vCPUs (AMD EPYC).", "search for sites, and vibrations, with the learned potential PET-OMat, 4 runs (88 to 108 atoms): 101 to 200 s each on 16 vCPUs (AMD EPYC, Intel Xeon).", "r²SCAN relaxation, 11 runs (88 to 108 atoms): 32 to 798 s each on 16 vCPUs (AMD EPYC, Intel Xeon).", "search for the boundary's structure with the learned potential PET-OMat, 3 runs (88 to 100 atoms): 63 to 69 s each on 16 vCPUs (AMD EPYC)."]}